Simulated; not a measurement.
{"material": "Si in W at 900 K", "family": "solutes at the grain boundaries of liners, plugs and other chip metals", "design": {"metal": "W", "solute": "Si", "kelvin": 900}, "subject": "A solute's segregation to high-angle grain boundaries of a metal", "method": "The DFT code: r²SCAN with PAW at 420 eV and Gaussian smearing of 0.2 eV, extrapolated to none, with spin where the host is Co, and a starting spin on solutes that may keep one. One solute lies in a crystal of 96 to 128 atoms, or at one of three high-angle boundaries in a periodic bicrystal of 80 to 112. The learned potential PET-OMat (or PET-MAD, for Ti, and for O and F in Co, Mo and W) picks up to four sites at each, and DFT relaxes them. The boundaries' widths, the harmonic vibrations and the thermal expansion come from such a potential. White and Coghlan's isotherm combines the sites. Each energy is corrected, from DFT's stress, for the strain that the cell would release if the grain could swell or the boundary widen. The boundary's stiffness is the potential's.", "check_against_measurements": {"summary": "No usable free energy of one solute was found measured in any of these metals, so the checks are on others. On fourteen pairs in Cu, Ni, Al, Pt and Nb, the change between two solutes was 0.28 eV off, against 0.46 for predicting no change, and on ten in Fe it was 0.55 against 0.35, mostly since P and S were 1.1 and 0.7 eV too strong, with nearly every large change in the right direction. The measured values were about 0.6 of ours, so the error grows with the strength. Four pairs in hcp metals were checked, which is too few for a verdict. Ca and Y in Mg (−0.37 and −0.25 eV) were near the −0.32 and −0.27 that we derived from single boundaries' profiles (Mouhib 2024, whose own value from the peak is about −0.16, and Robson 2016). Co and Cr in Zr were too strong by 1.2 and 0.5 eV, against tracer diffusion's −0.07 and 0 (Corvalán Moya 2007), and the cause is unchecked. In an as-grown Ru film, which needn't be at equilibrium, one impurity that segregates in our calculation wasn't enriched at the boundaries (Wang and co-workers). Nothing checks the deepest site or the added volume, and the clean boundaries' energies, which the reports print, failed a check against hot metals, by threefold in W and Mo.", "properties": {"free energy of segregation to the boundaries": {"bar": "unchecked", "least_change_taken_as_resolved": "0.7 eV"}}, "failed": {"a clean boundary's energy": "an error in a change of 0.60 in the logarithm, against a bar of 0.30 and 0.50 for predicting no change"}}, "limits": "Three ordered boundaries stand for a polycrystal's. The sites fill independently, so solutes neither attract nor repel one another, beyond their own images 5 to 10 Å away. Whether the solute would dissolve or precipitate isn't tested. A site is set aside if the boundary rebuilds around it and stays so without the solute. In the small cell one grain can slide about 1 Å towards a solute. Such sites are kept, and their number is rough. A solute with no preference comes out near −0.05 eV, since the sites that are counted can make several monolayers. The boundaries in Ti, hcp Co and Au include twins or other boundaries of low energy, since some that are more general rebuild in the potential. r²SCAN in the DFT code gives hcp Co a fault of −75 mJ/m², against a measured 27 (Korner 1983), and magnetises Pd, which is held nonmagnetic here. The causes are unchecked. A solute with spin starts from one state in each cell, and no lower one is sought. In test cells of non-magnetic metals, of which only Cu's had a grain boundary, other starts lowered none by more than 0.13 eV, except Co in Au (0.7 eV). At the twist boundaries of Ti and hcp Co, the k-mesh lacks some of the cell's symmetry along its long axis, which the DFT code may warn of. The effect wasn't measured.", "values": [{"property": "volume that one dissolved atom adds", "value": -3.305, "unit": "Å³"}, {"property": "free energy of segregation to the boundaries", "value": -1.421, "unit": "eV"}, {"property": "segregation energy at the deepest site that was calculated", "value": -2.235, "unit": "eV"}], "free_energy_of_segregation_eV_by_kelvin": {"400": -1.393, "500": -1.406, "600": -1.413, "700": -1.417, "800": -1.419, "900": -1.421}, "report": "W is bcc here, with a = 3.169 Å and a bulk modulus of 320 GPa.\nIn the grain, Si (in place of one W, 14 neighbours at 2.75–3.14 Å and the next at 4.48) changes the volume by -3.30 Å³, or -21% of one W atom's. The learned potential PET-OMat relaxed that cell, and r²SCAN relaxed it further.\nThe energy to move one Si from the grain to each site, without vibrations, so that a negative one attracts it. The learned potential PET-OMat picked and first relaxed these sites, and r²SCAN in the DFT code relaxed them further wherever its forces asked for that. A site's number names a place in that clean boundary, and is the same for every solute in this metal. Its count can take in other sites that are nearly alike.\n  Σ3(111) tilt, clean 2.58 J/m² at 0 K:\n    -1.59 eV, counted as 5.7 sites/nm² (interstitial, 11 neighbours at 2.30–2.87 Å and the next at 3.96)\n    -1.31 eV, counted as 11.5 sites/nm² (in place of one W, 0.1 Å from site 1, with like sites only 2.49 Å apart, 11 neighbours at 2.43–2.96 Å and the next at 4.23)\n    -0.98 eV, counted as 5.7 sites/nm² (interstitial, 11 neighbours at 2.29–2.95 Å and the next at 3.86)\n  Σ5(310) tilt, clean 2.38 J/m² at 0 K:\n    -1.19 eV, counted as 6.3 sites/nm² (interstitial, 9 neighbours at 2.37–3.06 Å and the next at 3.79)\n    -1.04 eV, counted as 12.6 sites/nm² (in place of one W, 0.2 Å from site 1, with like sites only 2.57 Å apart, 10 neighbours at 2.54–3.00 Å and the next at 3.36)\n  Σ5(210) tilt, clean 2.93 J/m² at 0 K:\n    -2.23 eV, counted as 4.5 sites/nm² (interstitial, 10 neighbours at 2.45–3.14 Å and the next at 3.95)\n    -1.35 eV, counted as 4.5 sites/nm² (in place of one W, 0.2 Å from site 1, 12 neighbours at 2.60–3.51 Å and the next at 4.02)\n    -1.19 eV, counted as 4.5 sites/nm² (in place of one W, 0.2 Å from site 4, 12 neighbours at 2.55–3.24 Å and the next at 4.09)\n    Sites set aside, since the metal stayed rebuilt in the potential once the solute was gone: 7.\nTo the three boundaries together, at 900 K and a quarter of a monolayer, the free energy of segregation is -1.42 eV. It would be -1.42 without the vibrations and thermal expansion, which are the learned potential's, on the structures that it relaxed.", "cells": [{"cell": "clean grain", "k_mesh": [6, 6, 6], "energy_eV": -1330853.9643856292, "stress_GPa": [[0.0317, 0.0, -0.0], [0.0, 0.0317, 0.0], [-0.0, 0.0, 0.0317]], "total_site_moment_bohr_magnetons": 0.0, "start_made_by": "the ideal lattice", "start_angstrom": {"symbols": ["W", "W", "W", "W", "W", "W", "W", "W", "W", "W", "W", "W", "W", "W", "W", "W", "W", "W", "W", "W", "W", "W", "W", "W", "W", "W", "W", "W", "W", "W", "W", "W", "W", "W", "W", "W", "W", "W", "W", "W", "W", "W", "W", "W", "W", "W", "W", "W", "W", "W", "W", "W", "W", "W", "W", "W", "W", "W", "W", "W", "W", "W", "W", "W", "W", "W", "W", "W", "W", "W", "W", "W", "W", "W", "W", "W", "W", "W", "W", "W", "W", "W", "W", "W", "W", "W", "W", "W", "W", "W", "W", "W", "W", "W", "W", "W", "W", "W", "W", "W", "W", "W", "W", "W", "W", "W", "W", "W", "W", "W", "W", "W", "W", "W", "W", "W", "W", "W", "W", "W", "W", "W", "W", "W", "W", "W", "W", "W"], "cell": [[12.6752, 0.0, 0.0], [0.0, 12.6752, 0.0], [0.0, 0.0, 12.6752]], "positions": [[0.0, 0.0, 0.0], [1.5844, 1.5844, 1.5844], [0.0, 0.0, 3.1688], [1.5844, 1.5844, 4.7532], [0.0, 0.0, 6.3376], [1.5844, 1.5844, 7.922], [0.0, 0.0, 9.5064], [1.5844, 1.5844, 11.0908], [0.0, 3.1688, 0.0], [1.5844, 4.7532, 1.5844], [0.0, 3.1688, 3.1688], [1.5844, 4.7532, 4.7532], [0.0, 3.1688, 6.3376], [1.5844, 4.7532, 7.922], [0.0, 3.1688, 9.5064], [1.5844, 4.7532, 11.0908], [0.0, 6.3376, 0.0], [1.5844, 7.922, 1.5844], [0.0, 6.3376, 3.1688], [1.5844, 7.922, 4.7532], [0.0, 6.3376, 6.3376], [1.5844, 7.922, 7.922], [0.0, 6.3376, 9.5064], [1.5844, 7.922, 11.0908], [0.0, 9.5064, 0.0], [1.5844, 11.0908, 1.5844], [0.0, 9.5064, 3.1688], [1.5844, 11.0908, 4.7532], [0.0, 9.5064, 6.3376], [1.5844, 11.0908, 7.922], [0.0, 9.5064, 9.5064], [1.5844, 11.0908, 11.0908], [3.1688, 0.0, 0.0], [4.7532, 1.5844, 1.5844], [3.1688, 0.0, 3.1688], [4.7532, 1.5844, 4.7532], [3.1688, 0.0, 6.3376], [4.7532, 1.5844, 7.922], [3.1688, 0.0, 9.5064], [4.7532, 1.5844, 11.0908], [3.1688, 3.1688, 0.0], [4.7532, 4.7532, 1.5844], [3.1688, 3.1688, 3.1688], [4.7532, 4.7532, 4.7532], [3.1688, 3.1688, 6.3376], [4.7532, 4.7532, 7.922], [3.1688, 3.1688, 9.5064], [4.7532, 4.7532, 11.0908], [3.1688, 6.3376, 0.0], [4.7532, 7.922, 1.5844], [3.1688, 6.3376, 3.1688], [4.7532, 7.922, 4.7532], [3.1688, 6.3376, 6.3376], [4.7532, 7.922, 7.922], [3.1688, 6.3376, 9.5064], [4.7532, 7.922, 11.0908], [3.1688, 9.5064, 0.0], [4.7532, 11.0908, 1.5844], [3.1688, 9.5064, 3.1688], [4.7532, 11.0908, 4.7532], [3.1688, 9.5064, 6.3376], [4.7532, 11.0908, 7.922], [3.1688, 9.5064, 9.5064], [4.7532, 11.0908, 11.0908], [6.3376, 0.0, 0.0], [7.922, 1.5844, 1.5844], [6.3376, 0.0, 3.1688], [7.922, 1.5844, 4.7532], [6.3376, 0.0, 6.3376], [7.922, 1.5844, 7.922], [6.3376, 0.0, 9.5064], [7.922, 1.5844, 11.0908], [6.3376, 3.1688, 0.0], [7.922, 4.7532, 1.5844], [6.3376, 3.1688, 3.1688], [7.922, 4.7532, 4.7532], [6.3376, 3.1688, 6.3376], [7.922, 4.7532, 7.922], [6.3376, 3.1688, 9.5064], [7.922, 4.7532, 11.0908], [6.3376, 6.3376, 0.0], [7.922, 7.922, 1.5844], [6.3376, 6.3376, 3.1688], [7.922, 7.922, 4.7532], [6.3376, 6.3376, 6.3376], [7.922, 7.922, 7.922], [6.3376, 6.3376, 9.5064], [7.922, 7.922, 11.0908], [6.3376, 9.5064, 0.0], [7.922, 11.0908, 1.5844], [6.3376, 9.5064, 3.1688], [7.922, 11.0908, 4.7532], [6.3376, 9.5064, 6.3376], [7.922, 11.0908, 7.922], [6.3376, 9.5064, 9.5064], [7.922, 11.0908, 11.0908], [9.5064, 0.0, 0.0], [11.0908, 1.5844, 1.5844], [9.5064, 0.0, 3.1688], [11.0908, 1.5844, 4.7532], [9.5064, 0.0, 6.3376], [11.0908, 1.5844, 7.922], [9.5064, 0.0, 9.5064], [11.0908, 1.5844, 11.0908], [9.5064, 3.1688, 0.0], [11.0908, 4.7532, 1.5844], [9.5064, 3.1688, 3.1688], [11.0908, 4.7532, 4.7532], [9.5064, 3.1688, 6.3376], [11.0908, 4.7532, 7.922], [9.5064, 3.1688, 9.5064], [11.0908, 4.7532, 11.0908], [9.5064, 6.3376, 0.0], [11.0908, 7.922, 1.5844], [9.5064, 6.3376, 3.1688], [11.0908, 7.922, 4.7532], [9.5064, 6.3376, 6.3376], [11.0908, 7.922, 7.922], [9.5064, 6.3376, 9.5064], [11.0908, 7.922, 11.0908], [9.5064, 9.5064, 0.0], [11.0908, 11.0908, 1.5844], [9.5064, 9.5064, 3.1688], [11.0908, 11.0908, 4.7532], [9.5064, 9.5064, 6.3376], [11.0908, 11.0908, 7.922], [9.5064, 9.5064, 9.5064], [11.0908, 11.0908, 11.0908]]}, "relaxed_by_dft_angstrom": {"symbols": ["W", "W", "W", "W", "W", "W", "W", "W", "W", "W", "W", "W", "W", "W", "W", "W", "W", "W", "W", "W", "W", "W", "W", "W", "W", "W", "W", "W", "W", "W", "W", "W", "W", "W", "W", "W", "W", "W", "W", "W", "W", "W", "W", "W", "W", "W", "W", "W", "W", "W", "W", "W", "W", "W", "W", "W", "W", "W", "W", "W", "W", "W", "W", "W", "W", "W", "W", "W", "W", "W", "W", "W", "W", "W", "W", "W", "W", "W", "W", "W", "W", "W", "W", "W", "W", "W", "W", "W", "W", "W", "W", "W", "W", "W", "W", "W", "W", "W", "W", "W", "W", "W", "W", "W", "W", "W", "W", "W", "W", "W", "W", "W", "W", "W", "W", "W", "W", "W", "W", "W", "W", "W", "W", "W", "W", "W", "W", "W"], "cell": [[12.6752, 0.0, 0.0], [0.0, 12.6752, 0.0], [0.0, 0.0, 12.6752]], "positions": [[-0.0, -0.0, -0.0], [1.5844, 1.5844, 1.5844], [-0.0, -0.0, 3.1688], [1.5844, 1.5844, 4.7532], [-0.0, -0.0, 6.3376], [1.5844, 1.5844, 7.922], [-0.0, -0.0, 9.5064], [1.5844, 1.5844, 11.0908], [-0.0, 3.1688, -0.0], [1.5844, 4.7532, 1.5844], [-0.0, 3.1688, 3.1688], [1.5844, 4.7532, 4.7532], [-0.0, 3.1688, 6.3376], [1.5844, 4.7532, 7.922], [-0.0, 3.1688, 9.5064], [1.5844, 4.7532, 11.0908], [-0.0, 6.3376, -0.0], [1.5844, 7.922, 1.5844], [-0.0, 6.3376, 3.1688], [1.5844, 7.922, 4.7532], [-0.0, 6.3376, 6.3376], [1.5844, 7.922, 7.922], [-0.0, 6.3376, 9.5064], [1.5844, 7.922, 11.0908], [-0.0, 9.5064, -0.0], [1.5844, 11.0908, 1.5844], [-0.0, 9.5064, 3.1688], [1.5844, 11.0908, 4.7532], [-0.0, 9.5064, 6.3376], [1.5844, 11.0908, 7.922], [-0.0, 9.5064, 9.5064], [1.5844, 11.0908, 11.0908], [3.1688, -0.0, -0.0], [4.7532, 1.5844, 1.5844], [3.1688, -0.0, 3.1688], [4.7532, 1.5844, 4.7532], [3.1688, -0.0, 6.3376], [4.7532, 1.5844, 7.922], [3.1688, -0.0, 9.5064], [4.7532, 1.5844, 11.0908], [3.1688, 3.1688, -0.0], [4.7532, 4.7532, 1.5844], [3.1688, 3.1688, 3.1688], [4.7532, 4.7532, 4.7532], [3.1688, 3.1688, 6.3376], [4.7532, 4.7532, 7.922], [3.1688, 3.1688, 9.5064], [4.7532, 4.7532, 11.0908], [3.1688, 6.3376, -0.0], [4.7532, 7.922, 1.5844], [3.1688, 6.3376, 3.1688], [4.7532, 7.922, 4.7532], [3.1688, 6.3376, 6.3376], [4.7532, 7.922, 7.922], [3.1688, 6.3376, 9.5064], [4.7532, 7.922, 11.0908], [3.1688, 9.5064, -0.0], [4.7532, 11.0908, 1.5844], [3.1688, 9.5064, 3.1688], [4.7532, 11.0908, 4.7532], [3.1688, 9.5064, 6.3376], [4.7532, 11.0908, 7.922], [3.1688, 9.5064, 9.5064], [4.7532, 11.0908, 11.0908], [6.3376, -0.0, -0.0], [7.922, 1.5844, 1.5844], [6.3376, -0.0, 3.1688], [7.922, 1.5844, 4.7532], [6.3376, -0.0, 6.3376], [7.922, 1.5844, 7.922], [6.3376, -0.0, 9.5064], [7.922, 1.5844, 11.0908], [6.3376, 3.1688, -0.0], [7.922, 4.7532, 1.5844], [6.3376, 3.1688, 3.1688], [7.922, 4.7532, 4.7532], [6.3376, 3.1688, 6.3376], [7.922, 4.7532, 7.922], [6.3376, 3.1688, 9.5064], [7.922, 4.7532, 11.0908], [6.3376, 6.3376, -0.0], [7.922, 7.922, 1.5844], [6.3376, 6.3376, 3.1688], [7.922, 7.922, 4.7532], [6.3376, 6.3376, 6.3376], [7.922, 7.922, 7.922], [6.3376, 6.3376, 9.5064], [7.922, 7.922, 11.0908], [6.3376, 9.5064, -0.0], [7.922, 11.0908, 1.5844], [6.3376, 9.5064, 3.1688], [7.922, 11.0908, 4.7532], [6.3376, 9.5064, 6.3376], [7.922, 11.0908, 7.922], [6.3376, 9.5064, 9.5064], [7.922, 11.0908, 11.0908], [9.5064, -0.0, -0.0], [11.0908, 1.5844, 1.5844], [9.5064, -0.0, 3.1688], [11.0908, 1.5844, 4.7532], [9.5064, -0.0, 6.3376], [11.0908, 1.5844, 7.922], [9.5064, -0.0, 9.5064], [11.0908, 1.5844, 11.0908], [9.5064, 3.1688, -0.0], [11.0908, 4.7532, 1.5844], [9.5064, 3.1688, 3.1688], [11.0908, 4.7532, 4.7532], [9.5064, 3.1688, 6.3376], [11.0908, 4.7532, 7.922], [9.5064, 3.1688, 9.5064], [11.0908, 4.7532, 11.0908], [9.5064, 6.3376, -0.0], [11.0908, 7.922, 1.5844], [9.5064, 6.3376, 3.1688], [11.0908, 7.922, 4.7532], [9.5064, 6.3376, 6.3376], [11.0908, 7.922, 7.922], [9.5064, 6.3376, 9.5064], [11.0908, 7.922, 11.0908], [9.5064, 9.5064, -0.0], [11.0908, 11.0908, 1.5844], [9.5064, 9.5064, 3.1688], [11.0908, 11.0908, 4.7532], [9.5064, 9.5064, 6.3376], [11.0908, 11.0908, 7.922], [9.5064, 9.5064, 9.5064], [11.0908, 11.0908, 11.0908]]}}, {"cell": "grain with one Si", "site": "in place of one W, 14 neighbours at 2.75–3.14 Å and the next at 4.48", "energy_from_the_grain_eV": 0.0, "k_mesh": [6, 6, 6], "energy_eV": -1321095.3415116044, "stress_GPa": [[0.5507, -0.0, -0.0], [-0.0, 0.5507, -0.0], [-0.0, -0.0, 0.5507]], "total_site_moment_bohr_magnetons": 0.0, "start_made_by": "relaxation in the learned potential PET-OMat", "start_angstrom": {"symbols": ["Si", "W", "W", "W", "W", "W", "W", "W", "W", "W", "W", "W", "W", "W", "W", "W", "W", "W", "W", "W", "W", "W", "W", "W", "W", "W", "W", "W", "W", "W", "W", "W", "W", "W", "W", "W", "W", "W", "W", "W", "W", "W", "W", "W", "W", "W", "W", "W", "W", "W", "W", "W", "W", "W", "W", "W", "W", "W", "W", "W", "W", "W", "W", "W", "W", "W", "W", "W", "W", "W", "W", "W", "W", "W", "W", "W", "W", "W", "W", "W", "W", "W", "W", "W", "W", "W", "W", "W", "W", "W", "W", "W", "W", "W", "W", "W", "W", "W", "W", "W", "W", "W", "W", "W", "W", "W", "W", "W", "W", "W", "W", "W", "W", "W", "W", "W", "W", "W", "W", "W", "W", "W", "W", "W", "W", "W", "W", "W"], "cell": [[12.6752, 0.0, 0.0], [0.0, 12.6752, 0.0], [0.0, 0.0, 12.6752]], "positions": [[0.000457, 0.001355, 0.004553], [1.585353, 1.586251, 1.589448], [0.000457, 0.001355, 3.142949], [1.583961, 1.584859, 4.758662], [0.000457, 0.001355, 6.342153], [1.583961, 1.584859, 7.925644], [0.000457, 0.001355, 9.541357], [1.585353, 1.586251, 11.094857], [0.000457, 3.139751, 0.004553], [1.583961, 4.755464, 1.588056], [0.000457, 3.166114, 3.169311], [1.583978, 4.753127, 4.756325], [0.000457, 3.168589, 6.342153], [1.583978, 4.753127, 7.927981], [0.000457, 3.166114, 9.514995], [1.583961, 4.755464, 11.096249], [0.000457, 6.338955, 0.004553], [1.583961, 7.922446, 1.588056], [0.000457, 6.338955, 3.171786], [1.583978, 7.924784, 4.756325], [0.000457, 6.338955, 6.342153], [1.583978, 7.924784, 7.927981], [0.000457, 6.338955, 9.512519], [1.583961, 7.922446, 11.096249], [0.000457, 9.53816, 0.004553], [1.585353, 11.09166, 1.589448], [0.000457, 9.511797, 3.169311], [1.583961, 11.093052, 4.758662], [0.000457, 9.509322, 6.342153], [1.583961, 11.093052, 7.925644], [0.000457, 9.511797, 9.514995], [1.585353, 11.09166, 11.094857], [3.138853, 0.001355, 0.004553], [4.754566, 1.584859, 1.588056], [3.165216, 0.001355, 3.169311], [4.752229, 1.584876, 4.756325], [3.167691, 0.001355, 6.342153], [4.752229, 1.584876, 7.927981], [3.165216, 0.001355, 9.514995], [4.754566, 1.584859, 11.096249], [3.165216, 3.166114, 0.004553], [4.752229, 4.753127, 1.588074], [3.164241, 3.165139, 3.168337], [4.753708, 4.754606, 4.757803], [3.167921, 3.168819, 6.342153], [4.753708, 4.754606, 7.926502], [3.164241, 3.165139, 9.515969], [4.752229, 4.753127, 11.096232], [3.167691, 6.338955, 0.004553], [4.752229, 7.924784, 1.588074], [3.167921, 6.338955, 3.172016], [4.753708, 7.923305, 4.757803], [3.169574, 6.338955, 6.342153], [4.753708, 7.923305, 7.926502], [3.167921, 6.338955, 9.512289], [4.752229, 7.924784, 11.096232], [3.165216, 9.511797, 0.004553], [4.754566, 11.093052, 1.588056], [3.164241, 9.512772, 3.168337], [4.752229, 11.093035, 4.756325], [3.167921, 9.509092, 6.342153], [4.752229, 11.093035, 7.927981], [3.164241, 9.512772, 9.515969], [4.754566, 11.093052, 11.096249], [6.338057, 0.001355, 0.004553], [7.921548, 1.584859, 1.588056], [6.338057, 0.001355, 3.171786], [7.923885, 1.584876, 4.756325], [6.338057, 0.001355, 6.342153], [7.923885, 1.584876, 7.927981], [6.338057, 0.001355, 9.512519], [7.921548, 1.584859, 11.096249], [6.338057, 3.168589, 0.004553], [7.923885, 4.753127, 1.588074], [6.338057, 3.168819, 3.172016], [7.922407, 4.754606, 4.757803], [6.338057, 3.170472, 6.342153], [7.922407, 4.754606, 7.926502], [6.338057, 3.168819, 9.512289], [7.923885, 4.753127, 11.096232], [6.338057, 6.338955, 0.004553], [7.923885, 7.924784, 1.588074], [6.338057, 6.338955, 3.173669], [7.922407, 7.923305, 4.757803], [6.338057, 6.338955, 6.342153], [7.922407, 7.923305, 7.926502], [6.338057, 6.338955, 9.510637], [7.923885, 7.924784, 11.096232], [6.338057, 9.509322, 0.004553], [7.921548, 11.093052, 1.588056], [6.338057, 9.509092, 3.172016], [7.923885, 11.093035, 4.756325], [6.338057, 9.507439, 6.342153], [7.923885, 11.093035, 7.927981], [6.338057, 9.509092, 9.512289], [7.921548, 11.093052, 11.096249], [9.537262, 0.001355, 0.004553], [11.090762, 1.586251, 1.589448], [9.510899, 0.001355, 3.169311], [11.092154, 1.584859, 4.758662], [9.508424, 0.001355, 6.342153], [11.092154, 1.584859, 7.925644], [9.510899, 0.001355, 9.514995], [11.090762, 1.586251, 11.094857], [9.510899, 3.166114, 0.004553], [11.092154, 4.755464, 1.588056], [9.511874, 3.165139, 3.168337], [11.092136, 4.753127, 4.756325], [9.508194, 3.168819, 6.342153], [11.092136, 4.753127, 7.927981], [9.511874, 3.165139, 9.515969], [11.092154, 4.755464, 11.096249], [9.508424, 6.338955, 0.004553], [11.092154, 7.922446, 1.588056], [9.508194, 6.338955, 3.172016], [11.092136, 7.924784, 4.756325], [9.506541, 6.338955, 6.342153], [11.092136, 7.924784, 7.927981], [9.508194, 6.338955, 9.512289], [11.092154, 7.922446, 11.096249], [9.510899, 9.511797, 0.004553], [11.090762, 11.09166, 1.589448], [9.511874, 9.512772, 3.168337], [11.092154, 11.093052, 4.758662], [9.508194, 9.509092, 6.342153], [11.092154, 11.093052, 7.925644], [9.511874, 9.512772, 9.515969], [11.090762, 11.09166, 11.094857]]}, "relaxed_by_dft_angstrom": {"symbols": ["Si", "W", "W", "W", "W", "W", "W", "W", "W", "W", "W", "W", "W", "W", "W", "W", "W", "W", "W", "W", "W", "W", "W", "W", "W", "W", "W", "W", "W", "W", "W", "W", "W", "W", "W", "W", "W", "W", "W", "W", "W", "W", "W", "W", "W", "W", "W", "W", "W", "W", "W", "W", "W", "W", "W", "W", "W", "W", "W", "W", "W", "W", "W", "W", "W", "W", "W", "W", "W", "W", "W", "W", "W", "W", "W", "W", "W", "W", "W", "W", "W", "W", "W", "W", "W", "W", "W", "W", "W", "W", "W", "W", "W", "W", "W", "W", "W", "W", "W", "W", "W", "W", "W", "W", "W", "W", "W", "W", "W", "W", "W", "W", "W", "W", "W", "W", "W", "W", "W", "W", "W", "W", "W", "W", "W", "W", "W", "W"], "cell": [[12.6752, 0.0, 0.0], [0.0, 12.6752, 0.0], [0.0, 0.0, 12.6752]], "positions": [[0.000457, 0.001355, 0.004553], [1.58855, 1.589448, 1.592646], [0.000457, 0.001355, 3.147034], [1.5838, 1.584699, 4.759738], [0.000457, 0.001355, 6.342153], [1.5838, 1.584699, 7.924568], [0.000457, 0.001355, 9.537272], [1.58855, 1.589448, 11.09166], [0.000457, 3.143836, 0.004553], [1.5838, 4.75654, 1.587896], [0.000457, 3.168653, 3.17185], [1.584487, 4.752722, 4.75592], [0.000457, 3.169803, 6.342153], [1.584487, 4.752722, 7.928386], [0.000457, 3.168653, 9.512456], [1.5838, 4.75654, 11.09641], [0.000457, 6.338955, 0.004553], [1.5838, 7.92137, 1.587896], [0.000457, 6.338955, 3.173], [1.584487, 7.925189, 4.75592], [0.000457, 6.338955, 6.342153], [1.584487, 7.925189, 7.928386], [0.000457, 6.338955, 9.511305], [1.5838, 7.92137, 11.09641], [0.000457, 9.534075, 0.004553], [1.58855, 11.088463, 1.592646], [0.000457, 9.509258, 3.17185], [1.5838, 11.093212, 4.759738], [0.000457, 9.508108, 6.342153], [1.5838, 11.093212, 7.924568], [0.000457, 9.509258, 9.512456], [1.58855, 11.088463, 11.09166], [3.142938, 0.001355, 0.004553], [4.755642, 1.584699, 1.587896], [3.167754, 0.001355, 3.17185], [4.751824, 1.585385, 4.75592], [3.168905, 0.001355, 6.342153], [4.751824, 1.585385, 7.928386], [3.167754, 0.001355, 9.512456], [4.755642, 1.584699, 11.09641], [3.167754, 3.168653, 0.004553], [4.751824, 4.752722, 1.588582], [3.165177, 3.166075, 3.169272], [4.753373, 4.754271, 4.757468], [3.167485, 3.168383, 6.342153], [4.753373, 4.754271, 7.926837], [3.165177, 3.166075, 9.515033], [4.751824, 4.752722, 11.095723], [3.168905, 6.338955, 0.004553], [4.751824, 7.925189, 1.588582], [3.167485, 6.338955, 3.171581], [4.753373, 7.92364, 4.757468], [3.172312, 6.338955, 6.342153], [4.753373, 7.92364, 7.926837], [3.167485, 6.338955, 9.512725], [4.751824, 7.925189, 11.095723], [3.167754, 9.509258, 0.004553], [4.755642, 11.093212, 1.587896], [3.165177, 9.511836, 3.169272], [4.751824, 11.092526, 4.75592], [3.167485, 9.509527, 6.342153], [4.751824, 11.092526, 7.928386], [3.165177, 9.511836, 9.515033], [4.755642, 11.093212, 11.09641], [6.338057, 0.001355, 0.004553], [7.920472, 1.584699, 1.587896], [6.338057, 0.001355, 3.173], [7.924291, 1.585385, 4.75592], [6.338057, 0.001355, 6.342153], [7.924291, 1.585385, 7.928386], [6.338057, 0.001355, 9.511305], [7.920472, 1.584699, 11.09641], [6.338057, 3.169803, 0.004553], [7.924291, 4.752722, 1.588582], [6.338057, 3.168383, 3.171581], [7.922742, 4.754271, 4.757468], [6.338057, 3.17321, 6.342153], [7.922742, 4.754271, 7.926837], [6.338057, 3.168383, 9.512725], [7.924291, 4.752722, 11.095723], [6.338057, 6.338955, 0.004553], [7.924291, 7.925189, 1.588582], [6.338057, 6.338955, 3.176407], [7.922742, 7.92364, 4.757468], [6.338057, 6.338955, 6.342153], [7.922742, 7.92364, 7.926837], [6.338057, 6.338955, 9.507898], [7.924291, 7.925189, 11.095723], [6.338057, 9.508108, 0.004553], [7.920472, 11.093212, 1.587896], [6.338057, 9.509527, 3.171581], [7.924291, 11.092526, 4.75592], [6.338057, 9.504701, 6.342153], [7.924291, 11.092526, 7.928386], [6.338057, 9.509527, 9.512725], [7.920472, 11.093212, 11.09641], [9.533177, 0.001355, 0.004553], [11.087565, 1.589448, 1.592646], [9.50836, 0.001355, 3.17185], [11.092314, 1.584699, 4.759738], [9.50721, 0.001355, 6.342153], [11.092314, 1.584699, 7.924568], [9.50836, 0.001355, 9.512456], [11.087565, 1.589448, 11.09166], [9.50836, 3.168653, 0.004553], [11.092314, 4.75654, 1.587896], [9.510938, 3.166075, 3.169272], [11.091628, 4.752722, 4.75592], [9.508629, 3.168383, 6.342153], [11.091628, 4.752722, 7.928386], [9.510938, 3.166075, 9.515033], [11.092314, 4.75654, 11.09641], [9.50721, 6.338955, 0.004553], [11.092314, 7.92137, 1.587896], [9.508629, 6.338955, 3.171581], [11.091628, 7.925189, 4.75592], [9.503803, 6.338955, 6.342153], [11.091628, 7.925189, 7.928386], [9.508629, 6.338955, 9.512725], [11.092314, 7.92137, 11.09641], [9.50836, 9.509258, 0.004553], [11.087565, 11.088463, 1.592646], [9.510938, 9.511836, 3.169272], [11.092314, 11.093212, 4.759738], [9.508629, 9.509527, 6.342153], [11.092314, 11.093212, 7.924568], [9.510938, 9.511836, 9.515033], [11.087565, 11.088463, 11.09166]]}}, {"cell": "clean Σ3(111) tilt boundary", "k_mesh": [5, 5, 2], "energy_eV": -998118.0298213629, "stress_GPa": [[3.2011, 0.0045, -0.0], [0.0045, 3.2063, 0.0], [-0.0, 0.0, 0.6049]], "total_site_moment_bohr_magnetons": 0.0, "start_made_by": "relaxation in the learned potential PET-OMat", "start_angstrom": {"symbols": ["W", "W", "W", "W", "W", "W", "W", "W", "W", "W", "W", "W", "W", "W", "W", "W", "W", "W", "W", "W", "W", "W", "W", "W", "W", "W", "W", "W", "W", "W", "W", "W", "W", "W", "W", "W", "W", "W", "W", "W", "W", "W", "W", "W", "W", "W", "W", "W", "W", "W", "W", "W", "W", "W", "W", "W", "W", "W", "W", "W", "W", "W", "W", "W", "W", "W", "W", "W", "W", "W", "W", "W", "W", "W", "W", "W", "W", "W", "W", "W", "W", "W", "W", "W", "W", "W", "W", "W", "W", "W", "W", "W", "W", "W", "W", "W"], "cell": [[8.96272, -0.0, -0.0], [4.48136, 7.761943, -0.0], [-2.24068, 1.293657, 22.683283]], "positions": [[3.373783, 1.951391, 17.48035], [5.614534, 3.245007, 18.725477], [7.855053, 4.538757, 19.48855], [3.374066, 1.951228, 20.377689], [5.614447, 3.245057, 21.345914], [7.854928, 4.538829, 22.229298], [1.132801, 0.657908, 0.478503], [3.373283, 1.95168, 1.361887], [5.613664, 3.245509, 2.330112], [1.132676, 0.65798, 3.219251], [3.373195, 1.95173, 3.982324], [5.613946, 3.245346, 5.227451], [5.614208, 3.245195, 16.236951], [3.373164, 4.539063, 15.473301], [3.37325, 1.951699, 14.583852], [5.613972, 3.245331, 13.614098], [3.37338, 4.538938, 12.741907], [3.373524, 1.95154, 11.819066], [5.614205, 3.245197, 10.888735], [1.132989, 0.657799, 9.965894], [3.373757, 1.951406, 9.093703], [5.614479, 3.245039, 8.123949], [1.133206, 0.657674, 7.2345], [3.373521, 1.951542, 6.47085], [5.614463, 5.832362, 17.48035], [7.855214, 7.125979, 18.725477], [10.095733, 8.419729, 19.48855], [5.614745, 5.832199, 20.377689], [7.855127, 7.126029, 21.345914], [10.095608, 8.419801, 22.229298], [3.373481, 4.538879, 0.478503], [5.613963, 5.832651, 1.361887], [7.854344, 7.126481, 2.330112], [3.373356, 4.538952, 3.219251], [5.613875, 5.832702, 3.982324], [7.854626, 7.126318, 5.227451], [7.854888, 7.126167, 16.236951], [5.613844, 8.420034, 15.473301], [5.61393, 5.83267, 14.583852], [7.854652, 7.126303, 13.614098], [5.61406, 8.419909, 12.741907], [5.614204, 5.832512, 11.819066], [7.854885, 7.126169, 10.888735], [3.373669, 4.538771, 9.965894], [5.614437, 5.832377, 9.093703], [7.855159, 7.12601, 8.123949], [3.373886, 4.538646, 7.2345], [5.614201, 5.832514, 6.47085], [-1.107577, 1.951391, 17.48035], [1.133174, 3.245007, 18.725477], [3.373693, 4.538757, 19.48855], [-1.107294, 1.951228, 20.377689], [1.133087, 3.245057, 21.345914], [3.373568, 4.538829, 22.229298], [5.614161, 0.657908, 0.478503], [7.854642, 1.95168, 1.361887], [10.095024, 3.245509, 2.330112], [5.614036, 0.65798, 3.219251], [7.854555, 1.95173, 3.982324], [10.095306, 3.245346, 5.227451], [1.132848, 3.245195, 16.236951], [7.854524, 4.539063, 15.473301], [7.85461, 1.951699, 14.583852], [1.132612, 3.245331, 13.614098], [7.85474, 4.538938, 12.741907], [7.854884, 1.95154, 11.819066], [1.132845, 3.245197, 10.888735], [5.614349, 0.657799, 9.965894], [7.855117, 1.951406, 9.093703], [1.133119, 3.245039, 8.123949], [5.614566, 0.657674, 7.2345], [7.854881, 1.951542, 6.47085], [1.133103, 5.832362, 17.48035], [3.373854, 7.125979, 18.725477], [5.614373, 8.419729, 19.48855], [1.133386, 5.832199, 20.377689], [3.373767, 7.126029, 21.345914], [5.614248, 8.419801, 22.229298], [7.854841, 4.538879, 0.478503], [10.095322, 5.832651, 1.361887], [12.335704, 7.126481, 2.330112], [7.854716, 4.538952, 3.219251], [10.095235, 5.832702, 3.982324], [12.335986, 7.126318, 5.227451], [3.373528, 7.126167, 16.236951], [10.095204, 8.420034, 15.473301], [10.09529, 5.83267, 14.583852], [3.373292, 7.126303, 13.614098], [10.09542, 8.419909, 12.741907], [10.095564, 5.832512, 11.819066], [3.373525, 7.126169, 10.888735], [7.855029, 4.538771, 9.965894], [10.095797, 5.832377, 9.093703], [3.373799, 7.12601, 8.123949], [7.855245, 4.538646, 7.2345], [10.095561, 5.832514, 6.47085]]}, "relaxed_by_dft_angstrom": {"symbols": ["W", "W", "W", "W", "W", "W", "W", "W", "W", "W", "W", "W", "W", "W", "W", "W", "W", "W", "W", "W", "W", "W", "W", "W", "W", "W", "W", "W", "W", "W", "W", "W", "W", "W", "W", "W", "W", "W", "W", "W", "W", "W", "W", "W", "W", "W", "W", "W", "W", "W", "W", "W", "W", "W", "W", "W", "W", "W", "W", "W", "W", "W", "W", "W", "W", "W", "W", "W", "W", "W", "W", "W", "W", "W", "W", "W", "W", "W", "W", "W", "W", "W", "W", "W", "W", "W", "W", "W", "W", "W", "W", "W", "W", "W", "W", "W"], "cell": [[8.96272, 0.0, 0.0], [4.48136, 7.761943, 0.0], [-2.24068, 1.293657, 22.683283]], "positions": [[3.37345, 1.951583, 17.48807], [5.614173, 3.245215, 18.728719], [7.8549, 4.538845, 19.471028], [3.373553, 1.951524, 20.388191], [5.614162, 3.245222, 21.335154], [7.854886, 4.538853, 22.244527], [1.132843, 0.657884, 0.463274], [3.373567, 1.951516, 1.372647], [5.614177, 3.245213, 2.31961], [1.132829, 0.657892, 3.236773], [3.373556, 1.951522, 3.979082], [5.61428, 3.245154, 5.219731], [5.614155, 3.245226, 16.237531], [3.373458, 4.538893, 15.479676], [3.373469, 1.951572, 14.577424], [5.614112, 3.245251, 13.626086], [3.373487, 4.538876, 12.730171], [3.373558, 1.951521, 11.828872], [5.614171, 3.245217, 10.878929], [1.132883, 0.657861, 9.97763], [3.373617, 1.951486, 9.081715], [5.614261, 3.245165, 8.130377], [1.132911, 0.657844, 7.228125], [3.373575, 1.951511, 6.47027], [5.61413, 5.832555, 17.48807], [7.854853, 7.126187, 18.728719], [10.09558, 8.419817, 19.471028], [5.614233, 5.832495, 20.388191], [7.854842, 7.126193, 21.335154], [10.095566, 8.419825, 22.244527], [3.373523, 4.538855, 0.463274], [5.614247, 5.832487, 1.372647], [7.854857, 7.126185, 2.31961], [3.373509, 4.538863, 3.236773], [5.614236, 5.832494, 3.979082], [7.85496, 7.126125, 5.219731], [7.854835, 7.126198, 16.237531], [5.614138, 8.419864, 15.479676], [5.614149, 5.832544, 14.577424], [7.854792, 7.126222, 13.626086], [5.614167, 8.419848, 12.730171], [5.614238, 5.832492, 11.828872], [7.854851, 7.126188, 10.878929], [3.373563, 4.538832, 9.97763], [5.614297, 5.832458, 9.081715], [7.854941, 7.126136, 8.130377], [3.373591, 4.538816, 7.228125], [5.614255, 5.832483, 6.47027], [-1.10791, 1.951583, 17.48807], [1.132813, 3.245215, 18.728719], [3.37354, 4.538845, 19.471028], [-1.107807, 1.951524, 20.388191], [1.132802, 3.245222, 21.335154], [3.373526, 4.538853, 22.244527], [5.614203, 0.657884, 0.463274], [7.854927, 1.951516, 1.372647], [10.095537, 3.245213, 2.31961], [5.614189, 0.657892, 3.236773], [7.854916, 1.951522, 3.979082], [10.09564, 3.245154, 5.219731], [1.132795, 3.245226, 16.237531], [7.854818, 4.538893, 15.479676], [7.854829, 1.951572, 14.577424], [1.132752, 3.245251, 13.626086], [7.854847, 4.538876, 12.730171], [7.854918, 1.951521, 11.828872], [1.132811, 3.245217, 10.878929], [5.614243, 0.657861, 9.97763], [7.854977, 1.951486, 9.081715], [1.132901, 3.245165, 8.130377], [5.614271, 0.657844, 7.228125], [7.854935, 1.951511, 6.47027], [1.13277, 5.832555, 17.48807], [3.373493, 7.126187, 18.728719], [5.61422, 8.419817, 19.471028], [1.132873, 5.832495, 20.388191], [3.373482, 7.126193, 21.335154], [5.614206, 8.419825, 22.244527], [7.854883, 4.538855, 0.463274], [10.095607, 5.832487, 1.372647], [12.336217, 7.126185, 2.31961], [7.854869, 4.538863, 3.236773], [10.095596, 5.832494, 3.979082], [12.33632, 7.126125, 5.219731], [3.373475, 7.126198, 16.237531], [10.095498, 8.419864, 15.479676], [10.095509, 5.832544, 14.577424], [3.373432, 7.126222, 13.626086], [10.095527, 8.419848, 12.730171], [10.095598, 5.832492, 11.828872], [3.373491, 7.126188, 10.878929], [7.854923, 4.538832, 9.97763], [10.095657, 5.832458, 9.081715], [3.373581, 7.126136, 8.130377], [7.854951, 4.538816, 7.228125], [10.095615, 5.832483, 6.47027]]}}, {"cell": "Σ3(111) tilt boundary with one Si", "site": "interstitial, 11 neighbours at 2.30–2.87 Å and the next at 3.96", "energy_from_the_grain_eV": -1.592, "k_mesh": [5, 5, 2], "energy_eV": -998758.1942002259, "stress_GPa": [[2.1421, 0.0001, -0.0143], [0.0001, 2.1422, 0.0083], [-0.0143, 0.0083, -2.4486]], "total_site_moment_bohr_magnetons": 0.0, "start_made_by": "relaxation in the learned potential PET-OMat", "start_angstrom": {"symbols": ["W", "W", "W", "W", "W", "W", "W", "W", "W", "W", "W", "W", "W", "W", "W", "W", "W", "W", "W", "W", "W", "W", "W", "W", "W", "W", "W", "W", "W", "W", "W", "W", "W", "W", "W", "W", "W", "W", "W", "W", "W", "W", "W", "W", "W", "W", "W", "W", "W", "W", "W", "W", "W", "W", "W", "W", "W", "W", "W", "W", "W", "W", "W", "W", "W", "W", "W", "W", "W", "W", "W", "W", "W", "W", "W", "W", "W", "W", "W", "W", "W", "W", "W", "W", "W", "W", "W", "W", "W", "W", "W", "W", "W", "W", "W", "W", "Si"], "cell": [[8.96272, 0.0, 0.0], [4.48136, 7.761943, 0.0], [-2.24068, 1.293657, 22.683283]], "positions": [[3.428755, 1.966015, 17.507027], [5.61826, 3.233023, 18.759729], [7.857212, 4.527645, 19.505536], [3.401466, 1.955588, 20.475806], [5.616216, 3.234205, 21.382017], [7.86054, 4.529667, 22.293736], [1.129111, 0.650207, 0.526138], [3.37566, 1.948958, 1.4207], [5.6167, 3.233924, 2.363974], [1.132184, 0.648433, 3.28364], [3.375851, 1.944116, 4.010569], [5.619542, 3.232284, 5.243693], [5.62208, 3.230819, 16.247409], [3.382021, 4.524117, 15.483753], [3.406669, 1.951422, 14.532891], [5.622191, 3.230755, 13.619358], [3.378245, 4.526298, 12.720161], [3.388407, 1.94065, 11.808453], [5.622456, 3.230602, 10.872623], [1.140953, 0.64337, 9.95288], [3.383454, 1.938057, 9.080863], [5.622101, 3.230808, 8.133989], [1.139783, 0.644044, 7.227239], [3.382152, 1.938019, 6.488297], [5.620769, 5.762696, 17.507027], [7.844426, 7.122375, 18.771995], [10.097921, 8.408667, 19.505536], [5.616155, 5.791542, 20.475806], [7.870667, 7.107225, 21.398161], [10.097834, 8.404774, 22.293736], [3.37571, 4.527761, 0.507895], [5.608994, 5.817206, 1.4207], [7.857249, 7.114972, 2.392428], [3.375561, 4.527847, 3.275663], [5.613282, 5.819462, 4.010569], [7.860752, 7.112949, 5.248476], [7.8514, 7.118349, 16.23586], [5.621075, 8.406028, 15.210735], [5.622364, 5.78912, 14.532891], [7.875606, 7.104374, 13.601645], [5.622104, 8.405434, 12.623335], [5.622563, 5.810321, 11.808453], [7.869073, 7.108145, 10.86775], [3.381436, 4.524455, 9.973821], [5.62233, 5.815906, 9.080863], [7.863411, 7.111414, 8.132559], [3.38082, 4.52481, 7.235099], [5.621713, 5.817053, 6.488297], [-1.147005, 1.964322, 17.508512], [1.135992, 3.220039, 18.771797], [3.376697, 4.527191, 19.504909], [-1.130917, 1.955035, 20.475554], [1.135187, 3.2502, 21.398794], [3.372459, 4.529637, 22.293996], [5.622268, 0.650124, 0.52613], [7.85709, 1.940436, 1.416723], [10.097588, 3.23417, 2.363893], [5.619162, 0.648395, 3.283741], [7.857639, 1.940118, 4.010032], [10.101052, 3.232816, 5.243212], [1.14134, 3.219418, 16.235282], [7.862465, 4.524166, 15.484268], [7.837969, 1.951474, 14.532859], [1.140957, 3.245588, 13.600904], [7.866658, 4.526273, 12.720289], [7.856551, 1.940747, 11.808154], [1.141156, 3.237579, 10.867093], [5.622482, 0.642998, 9.974001], [7.861042, 1.938153, 9.080684], [1.140921, 3.23146, 8.131487], [5.622101, 0.643901, 7.235444], [7.860636, 1.938388, 6.488039], [1.138037, 5.819682, 17.506077], [3.388371, 7.121275, 18.771797], [5.615168, 8.409437, 19.787065], [1.13526, 5.821285, 20.410035], [3.361849, 7.106891, 21.398794], [5.615907, 8.409011, 22.39688], [7.857121, 4.521003, 0.52613], [10.104885, 5.817299, 1.420734], [12.338291, 7.115182, 2.363893], [7.857066, 4.524557, 3.283741], [10.101444, 5.819286, 4.012234], [12.341196, 7.11286, 5.243212], [3.391583, 7.116954, 16.235282], [10.103561, 8.405858, 15.484268], [10.103357, 5.818181, 14.594449], [3.368729, 7.104201, 13.600904], [10.103833, 8.401173, 12.720289], [10.103776, 5.817939, 11.823335], [3.375764, 7.108033, 10.867093], [7.863399, 4.524381, 9.974001], [10.103524, 5.818085, 9.086292], [3.380946, 7.111296, 8.131487], [7.862426, 4.524259, 7.235444], [10.10242, 5.818722, 6.490884], [5.626651, 8.402808, 17.504889]]}, "relaxed_by_dft_angstrom": {"symbols": ["W", "W", "W", "W", "W", "W", "W", "W", "W", "W", "W", "W", "W", "W", "W", "W", "W", "W", "W", "W", "W", "W", "W", "W", "W", "W", "W", "W", "W", "W", "W", "W", "W", "W", "W", "W", "W", "W", "W", "W", "W", "W", "W", "W", "W", "W", "W", "W", "W", "W", "W", "W", "W", "W", "W", "W", "W", "W", "W", "W", "W", "W", "W", "W", "W", "W", "W", "W", "W", "W", "W", "W", "W", "W", "W", "W", "W", "W", "W", "W", "W", "W", "W", "W", "W", "W", "W", "W", "W", "W", "W", "W", "W", "W", "W", "W", "Si"], "cell": [[8.96272, 0.0, 0.0], [4.48136, 7.761943, 0.0], [-2.24068, 1.293657, 22.683283]], "positions": [[3.418129, 1.961103, 17.504599], [5.618476, 3.232899, 18.759012], [7.858161, 4.526366, 19.509777], [3.405827, 1.956028, 20.476515], [5.618079, 3.233129, 21.384277], [7.863136, 4.529525, 22.295693], [1.131797, 0.648656, 0.533098], [3.377274, 1.94423, 1.423573], [5.618229, 3.233042, 2.37008], [1.13342, 0.647719, 3.289354], [3.376173, 1.948064, 4.018473], [5.618382, 3.232954, 5.246589], [5.620877, 3.231513, 16.246603], [3.380882, 4.524775, 15.484735], [3.407714, 1.953885, 14.527066], [5.62078, 3.231569, 13.616244], [3.374938, 4.528207, 12.718732], [3.387253, 1.941589, 11.802998], [5.621464, 3.231175, 10.873568], [1.139535, 0.644188, 9.944648], [3.382802, 1.939185, 9.080246], [5.620847, 3.231531, 8.130756], [1.139309, 0.644319, 7.219671], [3.383888, 1.936212, 6.490528], [5.61971, 5.774354, 17.504599], [7.844023, 7.122608, 18.767476], [10.099504, 8.408485, 19.509777], [5.617955, 5.787545, 20.476515], [7.869481, 7.10791, 21.400456], [10.099255, 8.402597, 22.295693], [3.377289, 4.526849, 0.51632], [5.613895, 5.818172, 1.423573], [7.85903, 7.113944, 2.40248], [3.377639, 4.526647, 3.278797], [5.610025, 5.817209, 4.018473], [7.860918, 7.112854, 5.247571], [7.849285, 7.11957, 16.2391], [5.620741, 8.40622, 15.204635], [5.620754, 5.786982, 14.527066], [7.870468, 7.10734, 13.599938], [5.620954, 8.406098, 12.62461], [5.621172, 5.810851, 11.802998], [7.866582, 7.109584, 10.86701], [3.379163, 4.525767, 9.968758], [5.621028, 5.815907, 9.080246], [7.863721, 7.111235, 8.124153], [3.380467, 4.525015, 7.226181], [5.624146, 5.816453, 6.490528], [-1.140974, 1.960841, 17.504335], [1.137144, 3.215703, 18.766862], [3.378396, 4.52621, 19.509517], [-1.132452, 1.955921, 20.476102], [1.136563, 3.245742, 21.399927], [3.372732, 4.52948, 22.295605], [5.62255, 0.6488, 0.533241], [7.858624, 1.939549, 1.416547], [10.098623, 3.233708, 2.369638], [5.621187, 0.648134, 3.290517], [7.85943, 1.939084, 4.008667], [10.102295, 3.23351, 5.244695], [1.139118, 3.21759, 16.238487], [7.860599, 4.524915, 15.483982], [7.834062, 1.95373, 14.526777], [1.139741, 3.241876, 13.5997], [7.867211, 4.528133, 12.719134], [7.855096, 1.941586, 11.802883], [1.139571, 3.236469, 10.866517], [5.621629, 0.642408, 9.969194], [7.859735, 1.938908, 9.076757], [1.14077, 3.233529, 8.12257], [5.621934, 0.644067, 7.228643], [7.858899, 1.939391, 6.48402], [1.137987, 5.819711, 17.507052], [3.392702, 7.122445, 18.766862], [5.61796, 8.407826, 19.803107], [1.136659, 5.820478, 20.417518], [3.366398, 7.107929, 21.399927], [5.617942, 8.407836, 22.391758], [7.858408, 4.521421, 0.533241], [10.103309, 5.818209, 1.42376], [12.33921, 7.114518, 2.369638], [7.858305, 4.522934, 3.290517], [10.107064, 5.816041, 4.019992], [12.341217, 7.111436, 5.244695], [3.392055, 7.119792, 16.238487], [10.101979, 8.407099, 15.483982], [10.102477, 5.818689, 14.588464], [3.371335, 7.107109, 13.5997], [10.102499, 8.399764, 12.719134], [10.102473, 5.818691, 11.82088], [3.375932, 7.10996, 10.866517], [7.863484, 4.525414, 9.969194], [10.102977, 5.8184, 9.084059], [3.379078, 7.110392, 8.12257], [7.8622, 4.524321, 7.228643], [10.100037, 5.820098, 6.492227], [5.62053, 8.406342, 17.504758]]}}, {"cell": "Σ3(111) tilt boundary with one Si", "site": "in place of one W, 0.1 Å from site 1, with like sites only 2.49 Å apart, 11 neighbours at 2.43–2.96 Å and the next at 4.23", "energy_from_the_grain_eV": -1.315, "k_mesh": [5, 5, 2], "energy_eV": -988360.7104192668, "stress_GPa": [[3.8936, 0.0032, 0.0017], [0.0032, 3.8973, -0.001], [0.0017, -0.001, 1.8032]], "total_site_moment_bohr_magnetons": 0.0, "start_made_by": "relaxation in the learned potential PET-OMat", "start_angstrom": {"symbols": ["W", "Si", "W", "W", "W", "W", "W", "W", "W", "W", "W", "W", "W", "W", "W", "W", "W", "W", "W", "W", "W", "W", "W", "W", "W", "W", "W", "W", "W", "W", "W", "W", "W", "W", "W", "W", "W", "W", "W", "W", "W", "W", "W", "W", "W", "W", "W", "W", "W", "W", "W", "W", "W", "W", "W", "W", "W", "W", "W", "W", "W", "W", "W", "W", "W", "W", "W", "W", "W", "W", "W", "W", "W", "W", "W", "W", "W", "W", "W", "W", "W", "W", "W", "W", "W", "W", "W", "W", "W", "W", "W", "W", "W", "W", "W", "W"], "cell": [[8.96272, 0.0, 0.0], [4.48136, 7.761943, 0.0], [-2.24068, 1.293657, 22.683283]], "positions": [[3.377654, 1.956566, 17.484652], [5.618693, 3.247047, 18.84174], [7.857871, 4.54409, 19.440965], [3.400307, 1.970662, 20.348918], [5.614676, 3.249367, 21.330405], [7.856326, 4.54312, 22.22111], [1.134143, 0.661575, 0.452313], [3.374122, 1.953032, 1.359406], [5.61471, 3.249346, 2.307486], [1.132269, 0.662657, 3.224979], [3.374523, 1.955653, 3.975038], [5.615485, 3.2489, 5.219223], [5.6148, 3.249295, 16.404649], [3.390072, 4.533742, 15.519697], [3.385534, 1.962195, 14.603814], [5.614894, 3.249242, 13.679021], [3.377941, 4.540747, 12.752739], [3.377397, 1.956889, 11.849019], [5.615342, 3.248982, 10.902299], [1.13415, 0.661571, 9.9911], [3.375363, 1.955813, 9.092549], [5.615197, 3.249067, 8.142954], [1.133641, 0.661864, 7.236855], [3.374284, 1.955704, 6.472679], [5.615763, 5.833085, 17.484652], [7.861091, 7.127027, 18.731234], [10.09637, 8.421283, 19.440965], [5.614884, 5.806419, 20.348918], [7.852706, 7.131868, 21.326533], [10.096436, 8.423106, 22.22111], [3.374374, 4.542805, 0.445703], [5.617058, 5.837911, 1.359406], [7.855746, 7.130113, 2.310812], [3.374169, 4.542923, 3.225216], [5.614988, 5.836253, 3.975038], [7.856358, 7.12976, 5.21959], [7.84835, 7.134383, 16.246882], [5.61499, 8.423814, 15.492744], [5.614828, 5.823446, 14.603814], [7.857907, 7.128865, 13.643278], [5.615317, 8.423626, 12.748939], [5.615356, 5.833146, 11.849019], [7.855978, 7.129979, 10.894638], [3.375504, 4.542153, 9.993733], [5.61527, 5.835445, 9.092549], [7.856086, 7.129917, 8.141451], [3.374196, 4.542908, 7.236595], [5.614825, 5.836435, 6.472679], [-1.109952, 1.957203, 17.485851], [1.133747, 3.254926, 18.73112], [3.372684, 4.543781, 19.439169], [-1.132936, 1.970475, 20.349042], [1.133833, 3.246091, 21.326432], [3.373979, 4.543033, 22.221074], [5.614698, 0.661545, 0.4524], [7.855522, 1.955614, 1.359967], [10.096765, 3.249373, 2.30771], [5.616037, 0.662745, 3.225001], [7.855926, 1.95538, 3.979466], [10.097307, 3.248849, 5.219252], [1.133018, 3.241362, 16.247004], [7.839853, 4.534026, 15.518165], [7.844474, 1.961992, 14.60404], [1.133812, 3.251666, 13.643491], [7.852609, 4.540769, 12.752476], [7.85351, 1.956776, 11.849364], [1.13411, 3.24893, 10.894741], [5.615286, 0.662496, 9.993687], [7.855186, 1.955807, 9.093797], [1.133898, 3.249304, 8.141619], [5.614688, 0.661918, 7.236775], [7.855289, 1.955748, 6.475383], [1.133897, 5.836346, 17.473362], [3.369396, 7.127185, 18.73112], [5.614924, 8.423851, 19.455965], [1.133993, 5.83629, 20.367639], [3.377091, 7.131528, 21.326432], [5.615025, 8.423794, 22.205626], [7.855806, 4.543258, 0.4524], [10.093865, 5.837935, 1.359386], [12.337075, 7.129704, 2.30771], [7.855437, 4.541499, 3.225001], [10.096835, 5.83622, 3.974903], [12.337799, 7.129496, 5.219252], [3.380779, 7.134599, 16.247004], [10.096077, 8.44192, 15.518165], [10.096657, 5.836323, 14.59921], [3.372253, 7.128759, 13.643491], [10.096615, 8.427503, 12.752476], [10.096861, 5.836205, 11.846444], [3.374771, 7.129869, 10.894741], [7.855277, 4.542273, 9.993687], [10.096665, 5.836318, 9.092251], [3.374342, 7.129866, 8.141619], [7.855477, 4.54308, 7.236775], [10.096102, 5.836643, 6.472418]]}, "relaxed_by_dft_angstrom": {"symbols": ["W", "Si", "W", "W", "W", "W", "W", "W", "W", "W", "W", "W", "W", "W", "W", "W", "W", "W", "W", "W", "W", "W", "W", "W", "W", "W", "W", "W", "W", "W", "W", "W", "W", "W", "W", "W", "W", "W", "W", "W", "W", "W", "W", "W", "W", "W", "W", "W", "W", "W", "W", "W", "W", "W", "W", "W", "W", "W", "W", "W", "W", "W", "W", "W", "W", "W", "W", "W", "W", "W", "W", "W", "W", "W", "W", "W", "W", "W", "W", "W", "W", "W", "W", "W", "W", "W", "W", "W", "W", "W", "W", "W", "W", "W", "W", "W"], "cell": [[8.96272, 0.0, 0.0], [4.48136, 7.761943, 0.0], [-2.24068, 1.293657, 22.683283]], "positions": [[3.386761, 1.96273, 17.47742], [5.614203, 3.24964, 18.861082], [7.859803, 4.545096, 19.458393], [3.396595, 1.968233, 20.340023], [5.615235, 3.249044, 21.351556], [7.857254, 4.543664, 22.228146], [1.134102, 0.661598, 0.453235], [3.374484, 1.952535, 1.357774], [5.614219, 3.249631, 2.310136], [1.13234, 0.662616, 3.213541], [3.374462, 1.954106, 3.972942], [5.614826, 3.24928, 5.226254], [5.615337, 3.248985, 16.4279], [3.377319, 4.541106, 15.514571], [3.385357, 1.96159, 14.604896], [5.615239, 3.249042, 13.675447], [3.380357, 4.539351, 12.750073], [3.378347, 1.95758, 11.849863], [5.614802, 3.249294, 10.904025], [1.134063, 0.661621, 9.991529], [3.374986, 1.955787, 9.092258], [5.61544, 3.248925, 8.144326], [1.134104, 0.661598, 7.238061], [3.374667, 1.955226, 6.47111], [5.614979, 5.822116, 17.47742], [7.872922, 7.120196, 18.722016], [10.096465, 8.419108, 19.458393], [5.61513, 5.810848, 20.340023], [7.847315, 7.13498, 21.323727], [10.096431, 8.422031, 22.228146], [3.374503, 4.542731, 0.446598], [5.617669, 5.837845, 1.357774], [7.85572, 7.130128, 2.303617], [3.374529, 4.542716, 3.22006], [5.616298, 5.837079, 3.972942], [7.855844, 7.130057, 5.224646], [7.8495, 7.133719, 16.241342], [5.615166, 8.423712, 15.491838], [5.615264, 5.823902, 14.604896], [7.85673, 7.129545, 13.641678], [5.615114, 8.423743, 12.750222], [5.615232, 5.831978, 11.849863], [7.85646, 7.129701, 10.89539], [3.374612, 4.542668, 9.99312], [5.615104, 5.835785, 9.092258], [7.855442, 7.130288, 8.141797], [3.374896, 4.542504, 7.237261], [5.61543, 5.836342, 6.47111], [-1.118933, 1.962389, 17.476969], [1.133841, 3.269183, 18.722182], [3.370157, 4.54524, 19.459097], [-1.129112, 1.968265, 20.33977], [1.133785, 3.239348, 21.323746], [3.373008, 4.543594, 22.228132], [5.614937, 0.661737, 0.453401], [7.855939, 1.955373, 1.362823], [10.097394, 3.249473, 2.30972], [5.616733, 0.662766, 3.213877], [7.855906, 1.955392, 3.980746], [10.096668, 3.249241, 5.22531], [1.133993, 3.241607, 16.241506], [7.853166, 4.541183, 15.514618], [7.845053, 1.961658, 14.60496], [1.133754, 3.250118, 13.641623], [7.849971, 4.539294, 12.74982], [7.851975, 1.957662, 11.850096], [1.134048, 3.25001, 10.895408], [5.614926, 0.661755, 9.99315], [7.855366, 1.955704, 9.095626], [1.133571, 3.248479, 8.142771], [5.614903, 0.661918, 7.237165], [7.85566, 1.955534, 6.47579], [1.133843, 5.836377, 17.501768], [3.357097, 7.119976, 18.722182], [5.615037, 8.423787, 19.425483], [1.133549, 5.836546, 20.389052], [3.382907, 7.134941, 21.323746], [5.615199, 8.423693, 22.197223], [7.85576, 4.542955, 0.453401], [10.094056, 5.837824, 1.357714], [12.337303, 7.129109, 2.30972], [7.855766, 4.540886, 3.213877], [10.095397, 5.83705, 3.972406], [12.33714, 7.129854, 5.22531], [3.381055, 7.133631, 16.241506], [10.096535, 8.426812, 15.514618], [10.096348, 5.836501, 14.58635], [3.373565, 7.129584, 13.641623], [10.096574, 8.430524, 12.74982], [10.096437, 5.836449, 11.847498], [3.373805, 7.129383, 10.895408], [7.855738, 4.542956, 9.99315], [10.096638, 5.836333, 9.09178], [3.374892, 7.130561, 8.142771], [7.855586, 4.542894, 7.237165], [10.096314, 5.83652, 6.470626]]}}, {"cell": "Σ3(111) tilt boundary with one Si", "site": "interstitial, 11 neighbours at 2.29–2.95 Å and the next at 3.86", "energy_from_the_grain_eV": -0.979, "k_mesh": [5, 5, 2], "energy_eV": -998757.5834068211, "stress_GPa": [[1.9616, 0.0044, -0.0021], [0.0044, 1.9666, 0.0012], [-0.0021, 0.0012, -2.4139]], "total_site_moment_bohr_magnetons": 0.0, "start_made_by": "relaxation in the learned potential PET-OMat", "start_angstrom": {"symbols": ["W", "W", "W", "W", "W", "W", "W", "W", "W", "W", "W", "W", "W", "W", "W", "W", "W", "W", "W", "W", "W", "W", "W", "W", "W", "W", "W", "W", "W", "W", "W", "W", "W", "W", "W", "W", "W", "W", "W", "W", "W", "W", "W", "W", "W", "W", "W", "W", "W", "W", "W", "W", "W", "W", "W", "W", "W", "W", "W", "W", "W", "W", "W", "W", "W", "W", "W", "W", "W", "W", "W", "W", "W", "W", "W", "W", "W", "W", "W", "W", "W", "W", "W", "W", "W", "W", "W", "W", "W", "W", "W", "W", "W", "W", "W", "W", "Si"], "cell": [[8.96272, 0.0, 0.0], [4.48136, 7.761943, 0.0], [-2.24068, 1.293657, 22.683283]], "positions": [[3.380244, 1.96524, 17.5204], [5.626262, 3.263122, 18.81005], [7.860205, 4.553362, 17.891178], [3.378463, 1.96627, 20.418855], [5.62298, 3.262492, 21.404532], [7.85925, 4.553913, 22.530216], [1.137658, 0.651818, 0.5336], [3.394712, 1.956888, 1.439668], [5.619003, 3.257987, 2.369897], [1.137607, 0.663597, 3.296022], [3.385028, 1.962478, 4.026703], [5.620492, 3.259166, 5.256718], [5.605763, 3.249846, 16.269242], [3.380559, 4.54344, 15.479257], [3.380664, 1.964997, 14.589438], [5.619245, 3.256993, 13.63263], [3.381122, 4.548865, 12.730692], [3.381278, 1.964644, 11.844031], [5.617975, 3.255988, 10.886847], [1.141569, 0.671158, 9.991863], [3.380964, 1.964823, 9.103379], [5.622007, 3.258617, 8.15131], [1.140066, 0.669399, 7.253362], [3.379978, 1.965394, 6.507628], [5.541718, 5.891942, 17.407034], [7.860614, 7.133134, 18.81005], [10.106027, 8.431365, 19.499106], [5.610541, 5.852206, 20.432366], [7.859519, 7.13629, 21.404532], [10.101275, 8.434109, 22.294261], [3.396408, 4.564088, 0.5336], [5.619047, 5.847296, 1.417629], [7.861431, 7.141988, 2.369897], [3.386183, 4.558242, 3.296022], [5.619347, 5.847123, 4.019741], [7.861156, 7.140109, 5.256718], [7.861863, 7.157525, 16.269242], [5.628975, 8.437811, 15.479257], [5.612787, 5.850911, 14.547856], [7.862415, 7.142275, 13.63263], [5.624559, 8.434612, 12.730692], [5.619193, 5.847211, 11.828931], [7.86265, 7.143878, 10.886847], [3.381615, 4.551031, 9.991863], [5.62147, 5.845897, 9.099127], [7.862389, 7.139071, 8.15131], [3.382385, 4.553211, 7.253362], [5.620763, 5.846305, 6.501837], [-1.100926, 1.875086, 17.408944], [1.131902, 3.26332, 18.808582], [3.378463, 4.559949, 19.49871], [-1.103285, 1.955373, 20.434104], [1.133304, 3.262512, 21.404039], [3.378593, 4.55436, 22.293878], [5.619316, 0.672511, 0.491612], [7.843422, 1.956848, 1.43996], [10.100306, 3.260039, 2.446806], [5.618741, 0.672844, 3.287876], [7.853336, 1.962469, 4.025707], [10.10239, 3.258836, 5.283103], [1.15392, 3.250609, 16.269373], [7.861331, 4.552712, 15.370144], [7.862155, 1.9543, 14.54868], [1.142362, 3.257283, 13.633141], [7.862248, 4.552184, 12.686052], [7.862577, 1.961659, 11.829626], [1.144448, 3.256078, 10.887802], [5.620855, 0.671623, 9.991346], [7.86259, 1.964454, 9.10041], [1.140075, 3.258603, 8.155216], [5.621155, 0.671448, 7.252254], [7.862254, 1.965043, 6.505741], [1.217734, 5.891125, 17.408944], [3.378592, 7.140823, 18.748312], [5.61363, 8.43137, 19.49871], [1.147025, 5.853025, 20.434104], [3.378365, 7.140953, 21.365839], [5.618535, 8.434053, 22.293878], [7.841816, 4.563979, 0.533251], [10.100461, 5.866155, 1.43996], [12.33946, 7.141893, 2.370116], [7.851624, 4.558316, 3.295849], [10.100549, 5.854759, 4.025707], [12.343025, 7.139834, 5.256448], [3.380526, 7.139706, 16.233319], [10.094788, 8.437854, 15.479929], [10.112034, 5.851205, 14.54868], [3.380823, 7.139535, 13.620183], [10.100442, 8.43459, 12.730697], [10.105873, 5.84716, 11.829626], [3.381166, 7.139337, 10.884028], [7.862184, 4.55222, 9.987196], [10.103457, 5.845751, 9.10041], [3.381084, 7.139384, 8.15039], [7.86016, 4.553388, 7.249624], [10.10278, 5.845749, 6.505741], [7.862362, 4.552117, 20.199229]]}, "relaxed_by_dft_angstrom": {"symbols": ["W", "W", "W", "W", "W", "W", "W", "W", "W", "W", "W", "W", "W", "W", "W", "W", "W", "W", "W", "W", "W", "W", "W", "W", "W", "W", "W", "W", "W", "W", "W", "W", "W", "W", "W", "W", "W", "W", "W", "W", "W", "W", "W", "W", "W", "W", "W", "W", "W", "W", "W", "W", "W", "W", "W", "W", "W", "W", "W", "W", "W", "W", "W", "W", "W", "W", "W", "W", "W", "W", "W", "W", "W", "W", "W", "W", "W", "W", "W", "W", "W", "W", "W", "W", "W", "W", "W", "W", "W", "W", "W", "W", "W", "W", "W", "W", "Si"], "cell": [[8.96272, 0.0, 0.0], [4.48136, 7.761943, 0.0], [-2.24068, 1.293657, 22.683283]], "positions": [[3.379919, 1.965428, 17.504791], [5.612853, 3.255796, 18.807258], [7.861678, 4.552512, 17.918148], [3.378877, 1.966029, 20.43221], [5.625233, 3.263251, 21.40623], [7.860481, 4.553203, 22.531434], [1.138224, 0.646351, 0.544916], [3.392959, 1.957899, 1.443081], [5.619259, 3.254989, 2.379139], [1.138287, 0.662759, 3.303867], [3.383209, 1.963529, 4.033553], [5.619439, 3.260168, 5.262205], [5.595255, 3.243827, 16.272266], [3.380714, 4.542039, 15.462162], [3.380644, 1.96501, 14.567454], [5.624157, 3.260586, 13.628164], [3.380666, 4.548663, 12.726799], [3.380601, 1.965034, 11.830711], [5.616048, 3.255506, 10.882444], [1.140916, 0.671529, 9.9846], [3.381127, 1.964731, 9.097494], [5.622337, 3.25903, 8.144667], [1.140589, 0.670228, 7.243643], [3.380174, 1.965281, 6.508007], [5.551391, 5.886357, 17.414725], [7.860255, 7.148409, 18.807258], [10.107597, 8.430458, 19.507128], [5.606906, 5.854305, 20.443742], [7.859989, 7.133961, 21.40623], [10.103685, 8.432717, 22.299765], [3.401426, 4.566332, 0.544916], [5.619408, 5.847087, 1.41903], [7.864156, 7.143266, 2.379139], [3.387248, 4.558073, 3.303867], [5.619561, 5.846999, 4.020617], [7.859761, 7.14052, 5.262205], [7.861821, 7.169634, 16.272266], [5.630266, 8.438377, 15.462162], [5.615973, 5.84907, 14.546727], [7.861758, 7.136225, 13.628164], [5.624506, 8.435107, 12.726799], [5.618329, 5.84771, 11.821906], [7.862103, 7.145787, 10.882444], [3.380967, 4.551411, 9.9846], [5.621945, 5.845622, 9.095383], [7.862196, 7.138579, 8.144667], [3.381931, 4.552345, 7.243643], [5.620337, 5.846551, 6.497583], [-1.101489, 1.885816, 17.414108], [1.145159, 3.255667, 18.808297], [3.379152, 4.561198, 19.507287], [-1.102519, 1.952145, 20.442865], [1.132326, 3.263076, 21.406689], [3.378694, 4.556498, 22.300417], [5.61935, 0.672492, 0.497538], [7.846237, 1.957664, 1.44135], [10.101093, 3.259585, 2.455794], [5.619596, 0.67235, 3.297814], [7.855935, 1.963686, 4.031323], [10.102229, 3.258929, 5.281273], [1.166083, 3.243587, 16.273153], [7.861915, 4.552375, 15.369729], [7.862032, 1.958976, 14.546938], [1.137082, 3.260331, 13.628706], [7.862044, 4.552301, 12.68695], [7.862111, 1.961487, 11.822351], [1.145294, 3.255589, 10.883181], [5.620388, 0.671892, 9.983902], [7.861505, 1.965384, 9.097253], [1.13905, 3.259194, 8.148678], [5.620784, 0.671664, 7.240999], [7.862338, 1.964288, 6.504391], [1.208161, 5.886247, 17.414108], [3.378894, 7.140648, 18.749068], [5.612893, 8.43015, 19.507287], [1.150203, 5.853975, 20.442865], [3.378869, 7.140663, 21.375894], [5.616734, 8.432896, 22.300417], [7.837507, 4.566467, 0.545219], [10.101162, 5.863309, 1.44135], [12.337521, 7.143012, 2.378957], [7.851991, 4.558105, 3.302996], [10.100796, 5.851899, 4.031323], [12.343092, 7.139795, 5.26068], [3.380501, 7.13972, 16.222707], [10.093446, 8.438629, 15.461774], [10.107923, 5.848974, 14.546938], [3.380709, 7.1396, 13.612127], [10.099488, 8.43514, 12.726969], [10.105788, 5.847649, 11.822351], [3.380599, 7.139664, 10.880649], [7.861733, 4.55248, 9.98421], [10.10211, 5.846226, 9.097253], [3.3807, 7.139606, 8.144945], [7.860694, 4.55308, 7.235828], [10.103476, 5.846052, 6.504391], [7.858914, 4.554108, 20.203205]]}}, {"cell": "clean Σ5(310) tilt boundary", "k_mesh": [4, 3, 2], "energy_eV": -1122879.6833611936, "stress_GPa": [[5.3505, -0.0, -0.0], [-0.0, 3.3657, -0.0], [-0.0, -0.0, 0.2856]], "total_site_moment_bohr_magnetons": 0.0, "start_made_by": "relaxation in the learned potential PET-OMat", "start_angstrom": {"symbols": ["W", "W", "W", "W", "W", "W", "W", "W", "W", "W", "W", "W", "W", "W", "W", "W", "W", "W", "W", "W", "W", "W", "W", "W", "W", "W", "W", "W", "W", "W", "W", "W", "W", "W", "W", "W", "W", "W", "W", "W", "W", "W", "W", "W", "W", "W", "W", "W", "W", "W", "W", "W", "W", "W", "W", "W", "W", "W", "W", "W", "W", "W", "W", "W", "W", "W", "W", "W", "W", "W", "W", "W", "W", "W", "W", "W", "W", "W", "W", "W", "W", "W", "W", "W", "W", "W", "W", "W", "W", "W", "W", "W", "W", "W", "W", "W", "W", "W", "W", "W", "W", "W", "W", "W", "W", "W", "W", "W"], "cell": [[9.5064, 0.0, 0.0], [0.0, 10.020625, -0.0], [0.0, 0.0, 18.675206]], "positions": [[2.373036, 4.049415, 14.532093], [3.667235, 2.016267, 15.774028], [3.725442, 5.015273, 16.673245], [2.123932, 3.023642, 17.701114], [0.545757, 0.999343, 0.038928], [3.714557, 4.023416, 1.012449], [2.123932, 1.999118, 2.02547], [2.141042, 5.017799, 3.053339], [3.667235, 3.006492, 3.952556], [1.078836, 2.016267, 13.290159], [2.605029, 0.00496, 12.390942], [2.622139, 3.023642, 11.363073], [1.031514, 0.999343, 10.350052], [8.953514, 9.033728, 9.376531], [2.622139, 1.999118, 8.363511], [1.020629, 0.007487, 7.335642], [1.078836, 3.006492, 6.436425], [2.373036, 0.973344, 5.19449], [3.957436, 9.059728, 14.532093], [5.251635, 7.02658, 15.774028], [5.309842, 0.00496, 16.673245], [3.708332, 8.033954, 17.701114], [2.130157, 6.009656, 0.038928], [5.298957, 9.033728, 1.012449], [3.708332, 7.00943, 2.02547], [3.725442, 0.007487, 3.053339], [5.251635, 8.016805, 3.952556], [2.663236, 7.02658, 13.290159], [4.189429, 5.015273, 12.390942], [4.206539, 8.033954, 11.363073], [2.615914, 6.009656, 10.350052], [1.031514, 4.023416, 9.376531], [4.206539, 7.00943, 8.363511], [2.605029, 5.017799, 7.335642], [2.663236, 8.016805, 6.436425], [3.957436, 5.983657, 5.19449], [5.541836, 4.049415, 14.532093], [6.836035, 2.016267, 15.774028], [6.894242, 5.015273, 16.673245], [5.292732, 3.023642, 17.701114], [3.714557, 0.999343, 0.038928], [6.883357, 4.023416, 1.012449], [5.292732, 1.999118, 2.02547], [5.309842, 5.017799, 3.053339], [6.836035, 3.006492, 3.952556], [4.247636, 2.016267, 13.290159], [5.773829, 0.00496, 12.390942], [5.790939, 3.023642, 11.363073], [4.200314, 0.999343, 10.350052], [2.615914, 9.033728, 9.376531], [5.790939, 1.999118, 8.363511], [4.189429, 0.007487, 7.335642], [4.247636, 3.006492, 6.436425], [5.541836, 0.973344, 5.19449], [7.126236, 9.059728, 14.532093], [8.420435, 7.02658, 15.774028], [8.478642, 0.00496, 16.673245], [6.877132, 8.033954, 17.701114], [5.298957, 6.009656, 0.038928], [8.467757, 9.033728, 1.012449], [6.877132, 7.00943, 2.02547], [6.894242, 0.007487, 3.053339], [8.420435, 8.016805, 3.952556], [5.832036, 7.02658, 13.290159], [7.358229, 5.015273, 12.390942], [7.375339, 8.033954, 11.363073], [5.784714, 6.009656, 10.350052], [4.200314, 4.023416, 9.376531], [7.375339, 7.00943, 8.363511], [5.773829, 5.017799, 7.335642], [5.832036, 8.016805, 6.436425], [7.126236, 5.983657, 5.19449], [8.710636, 4.049415, 14.532093], [0.498435, 2.016267, 15.774028], [0.556642, 5.015273, 16.673245], [8.461532, 3.023642, 17.701114], [6.883357, 0.999343, 0.038928], [0.545757, 4.023416, 1.012449], [8.461532, 1.999118, 2.02547], [8.478642, 5.017799, 3.053339], [0.498435, 3.006492, 3.952556], [7.416436, 2.016267, 13.290159], [8.942629, 0.00496, 12.390942], [8.959739, 3.023642, 11.363073], [7.369114, 0.999343, 10.350052], [5.784714, 9.033728, 9.376531], [8.959739, 1.999118, 8.363511], [7.358229, 0.007487, 7.335642], [7.416436, 3.006492, 6.436425], [8.710636, 0.973344, 5.19449], [0.788636, 9.059728, 14.532093], [2.082835, 7.02658, 15.774028], [2.141042, 0.00496, 16.673245], [0.539532, 8.033954, 17.701114], [8.467757, 6.009656, 0.038928], [2.130157, 9.033728, 1.012449], [0.539532, 7.00943, 2.02547], [0.556642, 0.007487, 3.053339], [2.082835, 8.016805, 3.952556], [9.000836, 7.02658, 13.290159], [1.020629, 5.015273, 12.390942], [1.037739, 8.033954, 11.363073], [8.953514, 6.009656, 10.350052], [7.369114, 4.023416, 9.376531], [1.037739, 7.00943, 8.363511], [8.942629, 5.017799, 7.335642], [9.000836, 8.016805, 6.436425], [0.788636, 5.983657, 5.19449]]}, "relaxed_by_dft_angstrom": {"symbols": ["W", "W", "W", "W", "W", "W", "W", "W", "W", "W", "W", "W", "W", "W", "W", "W", "W", "W", "W", "W", "W", "W", "W", "W", "W", "W", "W", "W", "W", "W", "W", "W", "W", "W", "W", "W", "W", "W", "W", "W", "W", "W", "W", "W", "W", "W", "W", "W", "W", "W", "W", "W", "W", "W", "W", "W", "W", "W", "W", "W", "W", "W", "W", "W", "W", "W", "W", "W", "W", "W", "W", "W", "W", "W", "W", "W", "W", "W", "W", "W", "W", "W", "W", "W", "W", "W", "W", "W", "W", "W", "W", "W", "W", "W", "W", "W", "W", "W", "W", "W", "W", "W", "W", "W", "W", "W", "W", "W"], "cell": [[9.5064, 0.0, 0.0], [0.0, 10.020625, 0.0], [0.0, 0.0, 18.675206]], "positions": [[2.373036, 4.037517, 14.532093], [3.594431, 2.003115, 15.765223], [3.662428, 5.007804, 16.67887], [2.076861, 3.022158, 17.704202], [0.490946, 1.002311, 0.036377], [3.659746, 4.020448, 1.015001], [2.076861, 2.000601, 2.022382], [2.078028, 5.025268, 3.047714], [3.594431, 3.019645, 3.961361], [1.15164, 2.003115, 13.298964], [2.668043, -0.002508, 12.385317], [2.66921, 3.022158, 11.359985], [1.086325, 1.002311, 10.352604], [9.008325, 9.030761, 9.37398], [2.66921, 2.000601, 8.366599], [1.083643, 0.014955, 7.341267], [1.15164, 3.019645, 6.42762], [2.373036, 0.985242, 5.19449], [3.957436, 9.047829, 14.532093], [5.178831, 7.013427, 15.765223], [5.246828, -0.002508, 16.67887], [3.661261, 8.032471, 17.704202], [2.075346, 6.012623, 0.036377], [5.244146, 9.030761, 1.015001], [3.661261, 7.010914, 2.022382], [3.662428, 0.014955, 3.047714], [5.178831, 8.029957, 3.961361], [2.73604, 7.013427, 13.298964], [4.252443, 5.007804, 12.385317], [4.25361, 8.032471, 11.359985], [2.670725, 6.012623, 10.352604], [1.086325, 4.020448, 9.37398], [4.25361, 7.010914, 8.366599], [2.668043, 5.025268, 7.341267], [2.73604, 8.029957, 6.42762], [3.957436, 5.995555, 5.19449], [5.541836, 4.037517, 14.532093], [6.763231, 2.003115, 15.765223], [6.831228, 5.007804, 16.67887], [5.245661, 3.022158, 17.704202], [3.659746, 1.002311, 0.036377], [6.828546, 4.020448, 1.015001], [5.245661, 2.000601, 2.022382], [5.246828, 5.025268, 3.047714], [6.763231, 3.019645, 3.961361], [4.32044, 2.003115, 13.298964], [5.836843, -0.002508, 12.385317], [5.83801, 3.022158, 11.359985], [4.255125, 1.002311, 10.352604], [2.670725, 9.030761, 9.37398], [5.83801, 2.000601, 8.366599], [4.252443, 0.014955, 7.341267], [4.32044, 3.019645, 6.42762], [5.541836, 0.985242, 5.19449], [7.126236, 9.047829, 14.532093], [8.347631, 7.013427, 15.765223], [8.415628, -0.002508, 16.67887], [6.830061, 8.032471, 17.704202], [5.244146, 6.012623, 0.036377], [8.412946, 9.030761, 1.015001], [6.830061, 7.010914, 2.022382], [6.831228, 0.014955, 3.047714], [8.347631, 8.029957, 3.961361], [5.90484, 7.013427, 13.298964], [7.421243, 5.007804, 12.385317], [7.42241, 8.032471, 11.359985], [5.839525, 6.012623, 10.352604], [4.255125, 4.020448, 9.37398], [7.42241, 7.010914, 8.366599], [5.836843, 5.025268, 7.341267], [5.90484, 8.029957, 6.42762], [7.126236, 5.995555, 5.19449], [8.710636, 4.037517, 14.532093], [0.425631, 2.003115, 15.765223], [0.493628, 5.007804, 16.67887], [8.414461, 3.022158, 17.704202], [6.828546, 1.002311, 0.036377], [0.490946, 4.020448, 1.015001], [8.414461, 2.000601, 2.022382], [8.415628, 5.025268, 3.047714], [0.425631, 3.019645, 3.961361], [7.48924, 2.003115, 13.298964], [9.005643, -0.002508, 12.385317], [9.00681, 3.022158, 11.359985], [7.423925, 1.002311, 10.352604], [5.839525, 9.030761, 9.37398], [9.00681, 2.000601, 8.366599], [7.421243, 0.014955, 7.341267], [7.48924, 3.019645, 6.42762], [8.710636, 0.985242, 5.19449], [0.788636, 9.047829, 14.532093], [2.010031, 7.013427, 15.765223], [2.078028, -0.002508, 16.67887], [0.492461, 8.032471, 17.704202], [8.412946, 6.012623, 0.036377], [2.075346, 9.030761, 1.015001], [0.492461, 7.010914, 2.022382], [0.493628, 0.014955, 3.047714], [2.010031, 8.029957, 3.961361], [9.07364, 7.013427, 13.298964], [1.083643, 5.007804, 12.385317], [1.08481, 8.032471, 11.359985], [9.008325, 6.012623, 10.352604], [7.423925, 4.020448, 9.37398], [1.08481, 7.010914, 8.366599], [9.005643, 5.025268, 7.341267], [9.07364, 8.029957, 6.42762], [0.788636, 5.995555, 5.19449]]}}, {"cell": "Σ5(310) tilt boundary with one Si", "site": "interstitial, 9 neighbours at 2.37–3.06 Å and the next at 3.79", "energy_from_the_grain_eV": -1.193, "k_mesh": [4, 3, 2], "energy_eV": -1123519.484239997, "stress_GPa": [[3.3811, 0.0, 1.0026], [0.0, 2.0872, 0.0], [1.0026, 0.0, -2.0883]], "total_site_moment_bohr_magnetons": 0.0, "start_made_by": "relaxation in the learned potential PET-OMat", "start_angstrom": {"symbols": ["W", "W", "W", "W", "W", "W", "W", "W", "W", "W", "W", "W", "W", "W", "W", "W", "W", "W", "W", "W", "W", "W", "W", "W", "W", "W", "W", "W", "W", "W", "W", "W", "W", "W", "W", "W", "W", "W", "W", "W", "W", "W", "W", "W", "W", "W", "W", "W", "W", "W", "W", "W", "W", "W", "W", "W", "W", "W", "W", "W", "W", "W", "W", "W", "W", "W", "W", "W", "W", "W", "W", "W", "W", "W", "W", "W", "W", "W", "W", "W", "W", "W", "W", "W", "W", "W", "W", "W", "W", "W", "W", "W", "W", "W", "W", "W", "W", "W", "W", "W", "W", "W", "W", "W", "W", "W", "W", "W", "Si"], "cell": [[9.5064, 0.0, 0.0], [0.0, 10.020625, 0.0], [0.0, 0.0, 18.675206]], "positions": [[2.374467, 4.035644, 14.536893], [3.632849, 2.006791, 15.770578], [3.70138, 5.00788, 16.667207], [2.121014, 3.025611, 17.699264], [0.541853, 1.012044, 0.014956], [3.714522, 4.023445, 1.001049], [2.14237, 2.016452, 2.007074], [2.126466, 5.029789, 3.032194], [3.669402, 3.054831, 3.942687], [1.118472, 2.007579, 13.306407], [2.632173, 0.001089, 12.404855], [2.627827, 3.02639, 11.373761], [1.038135, 1.012044, 10.384951], [8.942504, 9.034165, 9.426144], [2.622167, 2.015994, 8.38776], [1.02082, 0.046617, 7.476569], [1.092366, 3.034846, 6.446635], [2.432429, 1.058213, 5.19166], [3.959239, 9.045966, 14.537013], [5.218242, 7.014775, 15.770122], [5.286706, 0.00149, 16.668404], [3.710857, 8.036889, 17.687225], [2.126532, 6.008569, 0.014523], [5.308316, 9.038203, 0.995422], [3.761023, 6.992981, 1.956036], [3.747886, 0.03799, 3.02305], [5.261534, 8.038101, 3.946755], [2.701531, 7.015481, 13.304262], [4.215037, 5.007207, 12.405076], [4.209246, 8.036153, 11.379793], [2.624909, 6.011575, 10.374017], [1.038542, 4.024114, 9.39312], [4.195345, 7.010442, 8.396098], [2.620916, 5.033096, 7.347908], [2.667908, 8.011063, 6.46164], [3.973294, 6.009977, 5.195954], [5.543195, 4.033515, 14.537556], [6.801392, 2.00619, 15.772652], [6.871352, 5.007207, 16.670036], [5.29154, 3.025568, 17.699797], [3.714491, 1.008674, 0.024168], [6.883019, 4.024444, 1.010056], [5.307633, 2.013321, 2.012585], [5.304951, 5.031, 3.042115], [6.816775, 3.031398, 3.962145], [4.284998, 2.00619, 13.302462], [5.799684, 0.00149, 12.406709], [5.794848, 3.025568, 11.375316], [4.20566, 1.007557, 10.369778], [2.623755, 9.032205, 9.406257], [5.778755, 2.013321, 8.387322], [4.191694, 0.016746, 7.354896], [4.269615, 3.031398, 6.437762], [5.543195, 0.978988, 5.199953], [7.12715, 9.045966, 14.5381], [8.384859, 7.015481, 15.770852], [8.454216, 0.001089, 16.670258], [6.877143, 8.036153, 17.69532], [5.304842, 6.006176, 0.014805], [8.462633, 9.032205, 0.99365], [6.891044, 7.010442, 2.003808], [6.894695, 0.016746, 3.04501], [8.418481, 8.011063, 3.938268], [5.868148, 7.014775, 13.304992], [7.385009, 5.00788, 12.407905], [7.375531, 8.036889, 11.387887], [5.781546, 6.006176, 10.385103], [4.203369, 4.024444, 9.389852], [7.325365, 6.992981, 8.443871], [5.781438, 5.031, 7.357792], [5.824856, 8.038101, 6.453153], [7.113095, 6.009977, 5.203953], [8.711922, 4.035644, 14.53822], [0.461517, 2.007579, 15.768707], [0.530551, 5.008416, 16.6705], [8.458562, 3.02639, 17.701351], [6.880729, 1.007557, 0.03013], [0.541446, 4.024114, 1.006787], [8.464221, 2.015994, 2.012147], [8.465473, 5.033096, 3.051998], [0.487623, 3.034846, 3.953273], [7.45354, 2.006791, 13.304536], [8.968728, 0.001886, 12.41037], [8.965375, 3.025611, 11.375848], [7.371897, 1.008674, 10.37574], [5.778073, 9.038203, 9.404486], [8.944018, 2.016452, 8.392832], [7.338503, 0.03799, 7.376856], [7.416987, 3.054831, 6.457221], [8.653961, 1.058213, 5.208247], [0.789995, 9.04429, 14.537556], [2.046838, 7.013882, 15.767926], [2.117661, 0.001886, 16.664743], [0.537761, 8.036296, 17.6935], [8.461479, 6.011575, 0.025891], [2.143884, 9.034165, 0.973764], [0.553098, 7.006947, 1.985134], [0.55917, 0.046617, 2.923338], [2.227073, 7.959969, 3.819195], [9.039551, 7.013882, 13.307188], [1.049438, 5.008416, 12.404613], [1.042228, 8.036296, 11.381613], [8.959856, 6.008569, 10.385385], [7.371866, 4.023445, 9.398858], [1.026891, 7.006947, 8.414773], [8.959924, 5.029789, 7.367713], [8.859317, 7.959969, 6.580713], [0.789995, 6.036689, 5.199953], [0.789995, 9.168697, 5.199953]]}, "relaxed_by_dft_angstrom": {"symbols": ["W", "W", "W", "W", "W", "W", "W", "W", "W", "W", "W", "W", "W", "W", "W", "W", "W", "W", "W", "W", "W", "W", "W", "W", "W", "W", "W", "W", "W", "W", "W", "W", "W", "W", "W", "W", "W", "W", "W", "W", "W", "W", "W", "W", "W", "W", "W", "W", "W", "W", "W", "W", "W", "W", "W", "W", "W", "W", "W", "W", "W", "W", "W", "W", "W", "W", "W", "W", "W", "W", "W", "W", "W", "W", "W", "W", "W", "W", "W", "W", "W", "W", "W", "W", "W", "W", "W", "W", "W", "W", "W", "W", "W", "W", "W", "W", "W", "W", "W", "W", "W", "W", "W", "W", "W", "W", "W", "W", "Si"], "cell": [[9.5064, 0.0, 0.0], [0.0, 10.020625, 0.0], [0.0, 0.0, 18.675206]], "positions": [[2.372428, 4.04133, 14.538883], [3.616187, 2.008698, 15.765896], [3.691156, 5.006773, 16.66724], [2.107531, 3.026, 17.698125], [0.530716, 1.011472, 0.015983], [3.701791, 4.026188, 1.002165], [2.127489, 2.020074, 2.008865], [2.107978, 5.022943, 3.041542], [3.647895, 3.04765, 3.944846], [1.135112, 2.008299, 13.306729], [2.643131, 0.001844, 12.408866], [2.641605, 3.02655, 11.374039], [1.049273, 1.011472, 10.383924], [8.951694, 9.033748, 9.434936], [2.636699, 2.017985, 8.384612], [1.013469, 0.045934, 7.472865], [1.120077, 3.026468, 6.44339], [2.440524, 1.024264, 5.184699], [3.959941, 9.047441, 14.537742], [5.202247, 7.015152, 15.766065], [5.275823, 0.002617, 16.667096], [3.698477, 8.037747, 17.683972], [2.114877, 6.005763, 0.015926], [5.301285, 9.038227, 0.990697], [3.755664, 6.985381, 1.9465], [3.74615, 0.039969, 3.006238], [5.250449, 8.028827, 3.942956], [2.715481, 7.014488, 13.307124], [4.225154, 5.007441, 12.402747], [4.221901, 8.037762, 11.38323], [2.63568, 6.011543, 10.37198], [1.051277, 4.025549, 9.391816], [4.20241, 7.013458, 8.392437], [2.632401, 5.03628, 7.338143], [2.64194, 8.026762, 6.466355], [3.974138, 6.020834, 5.19855], [5.543194, 4.039476, 14.537557], [6.785524, 2.009429, 15.771125], [6.861235, 5.007441, 16.672366], [5.279423, 3.025871, 17.697082], [3.702241, 1.011539, 0.019231], [6.872515, 4.024201, 1.012203], [5.29229, 2.015092, 2.014858], [5.292184, 5.028024, 3.050105], [6.800203, 3.027142, 3.96387], [4.300865, 2.009429, 13.303988], [5.810566, 0.002617, 12.408017], [5.806966, 3.025871, 11.378031], [4.215255, 1.008358, 10.371208], [2.630444, 9.035869, 9.40948], [5.794099, 2.015092, 8.385049], [4.194436, 0.016126, 7.357628], [4.286186, 3.027142, 6.436037], [5.543194, 0.961358, 5.199954], [7.126448, 9.047441, 14.537371], [8.370908, 7.014488, 15.767989], [8.443258, 0.001844, 16.666248], [6.864488, 8.037762, 17.691883], [5.294985, 6.007353, 0.014583], [8.455945, 9.035869, 0.990427], [6.883979, 7.013458, 2.00747], [6.891953, 0.016126, 3.042279], [8.444449, 8.026762, 3.933552], [5.884142, 7.015152, 13.309048], [7.395233, 5.006773, 12.407873], [7.387912, 8.037747, 11.391141], [5.791404, 6.007353, 10.385324], [4.213874, 4.024201, 9.387704], [7.330725, 6.985381, 8.453407], [5.794205, 5.028024, 7.349802], [5.83594, 8.028827, 6.456951], [7.112251, 6.020834, 5.201357], [8.713961, 4.04133, 14.53623], [0.444877, 2.008299, 15.768384], [0.519242, 5.007756, 16.672968], [8.444783, 3.02655, 17.701074], [6.871134, 1.008358, 0.0287], [0.528712, 4.025549, 1.008091], [8.44969, 2.017985, 2.015295], [8.453988, 5.03628, 3.061764], [0.459912, 3.026468, 3.956517], [7.470202, 2.008698, 13.309217], [8.97983, 0.003121, 12.41679], [8.978858, 3.026, 11.376988], [7.384147, 1.011539, 10.380676], [5.785104, 9.038227, 9.409211], [8.958899, 2.020074, 8.391042], [7.340239, 0.039969, 7.393669], [7.438494, 3.04765, 6.455061], [8.645865, 1.024264, 5.215208], [0.789994, 9.039154, 14.537557], [2.03353, 7.011397, 15.767701], [2.106559, 0.003121, 16.658324], [0.524607, 8.038423, 17.688378], [8.450709, 6.011543, 0.027927], [2.134695, 9.033748, 0.964971], [0.544495, 7.010543, 1.980676], [0.56652, 0.045934, 2.927042], [2.261538, 7.950008, 3.787589], [9.052859, 7.011397, 13.307412], [1.060747, 5.007756, 12.402145], [1.055382, 8.038423, 11.386735], [8.971512, 6.005763, 10.383981], [7.384598, 4.026188, 9.397743], [1.035494, 7.010543, 8.419231], [8.978411, 5.022943, 7.358365], [8.824851, 7.950008, 6.612318], [0.789994, 6.10159, 5.199954], [0.789994, 9.16143, 5.199954]]}}, {"cell": "Σ5(310) tilt boundary with one Si", "site": "in place of one W, 0.2 Å from site 1, with like sites only 2.57 Å apart, 10 neighbours at 2.54–3.00 Å and the next at 3.36", "energy_from_the_grain_eV": -1.037, "k_mesh": [4, 3, 2], "energy_eV": -1113122.0933573996, "stress_GPa": [[5.6527, -0.135, -0.3876], [-0.135, 3.8593, -0.2621], [-0.3876, -0.2621, 1.1692]], "total_site_moment_bohr_magnetons": 0.0, "start_made_by": "relaxation in the learned potential PET-OMat", "start_angstrom": {"symbols": ["W", "W", "W", "W", "W", "W", "W", "W", "W", "W", "W", "W", "W", "W", "W", "W", "W", "W", "W", "W", "W", "W", "W", "W", "W", "W", "W", "W", "W", "W", "W", "W", "W", "W", "W", "W", "W", "W", "W", "W", "W", "W", "W", "W", "W", "W", "W", "W", "W", "W", "W", "W", "W", "W", "W", "W", "W", "W", "W", "W", "W", "W", "W", "W", "W", "W", "W", "W", "W", "W", "W", "W", "W", "W", "W", "W", "W", "W", "W", "W", "W", "W", "W", "W", "W", "W", "W", "W", "W", "W", "W", "Si", "W", "W", "W", "W", "W", "W", "W", "W", "W", "W", "W", "W", "W", "W", "W", "W"], "cell": [[9.5064, 0.0, 0.0], [0.0, 10.020625, 0.0], [0.0, 0.0, 18.675206]], "positions": [[2.366083, 3.97354, 14.543116], [3.625371, 1.999949, 15.778045], [3.671919, 5.025118, 16.653417], [2.093913, 3.034451, 17.692681], [0.510832, 1.015102, 0.031699], [3.677404, 4.033363, 1.008731], [2.091443, 2.013612, 2.020583], [2.090159, 5.041144, 3.026912], [3.603971, 3.031867, 3.961786], [1.130917, 1.982905, 13.299722], [2.647319, -0.017497, 12.397725], [2.649809, 3.013883, 11.366841], [1.069503, 0.986975, 10.36227], [8.994235, 9.022048, 9.385727], [2.654268, 1.993121, 8.375204], [1.074353, 0.008714, 7.347814], [1.138206, 3.016971, 6.43515], [2.375592, 0.992399, 5.200282], [3.972547, 9.091015, 14.533771], [5.181329, 7.039805, 15.785056], [5.274268, 0.012233, 16.695948], [3.70346, 8.060245, 17.74515], [2.096894, 6.037135, 0.000894], [5.268364, 9.045609, 1.026506], [3.678577, 7.020647, 2.029928], [3.67529, 0.026129, 3.052803], [5.192548, 8.037007, 3.963316], [2.674298, 6.98214, 13.401501], [4.216271, 5.011518, 12.411478], [4.214642, 8.012949, 11.402556], [2.649916, 6.005736, 10.380388], [1.069268, 4.013314, 9.384983], [4.236567, 7.007252, 8.383024], [2.65616, 5.021896, 7.350989], [2.72513, 8.025468, 6.436112], [3.959954, 5.997902, 5.200775], [5.537728, 4.038699, 14.535073], [6.7863, 2.012817, 15.773538], [6.842045, 5.022178, 16.670578], [5.26433, 3.043914, 17.703046], [3.678324, 1.022541, 0.042242], [6.849377, 4.033361, 1.008444], [5.261473, 2.013747, 2.022948], [5.259373, 5.035324, 3.047268], [6.777123, 3.031367, 3.960994], [4.297658, 1.994535, 13.303502], [5.813601, -0.009121, 12.394729], [5.817175, 3.015605, 11.366856], [4.237096, 0.989474, 10.362569], [2.654487, 9.018032, 9.391683], [5.822541, 1.99557, 8.374406], [4.241427, 0.010033, 7.348693], [4.306008, 3.018727, 6.435632], [5.54473, 0.994209, 5.200469], [7.121992, 9.064287, 14.530253], [8.342152, 7.02181, 15.757065], [8.438606, 0.001655, 16.678848], [6.856543, 8.043236, 17.70961], [5.261256, 6.022986, 0.036633], [8.435468, 9.040619, 1.011334], [6.849299, 7.020125, 2.018369], [6.847856, 0.026172, 3.05728], [8.363247, 8.035383, 3.959073], [5.882585, 7.008832, 13.310586], [7.392506, 4.998381, 12.391326], [7.397443, 8.027246, 11.363901], [5.815095, 6.007214, 10.366505], [4.2364, 4.015338, 9.38636], [7.406352, 7.005946, 8.374746], [5.824419, 5.022782, 7.34868], [5.892073, 8.026828, 6.436538], [7.129276, 5.999283, 5.197435], [8.710888, 4.04613, 14.53804], [0.439715, 2.000599, 15.765731], [0.532539, 5.044532, 16.64996], [8.441555, 3.046898, 17.693034], [6.851332, 1.01096, 0.039805], [0.509979, 4.033933, 1.005258], [8.432449, 2.012684, 2.01796], [8.430533, 5.035667, 3.042635], [0.438774, 3.030563, 3.960187], [7.472318, 1.996564, 13.3019], [8.991797, -0.019512, 12.405401], [8.987365, 3.009879, 11.365379], [7.406513, 0.994284, 10.357939], [5.819955, 9.023684, 9.384183], [8.992291, 1.994054, 8.373623], [7.411004, 0.009458, 7.346852], [7.475136, 3.017899, 6.434894], [8.71406, 0.9922, 5.197122], [0.811161, 8.979706, 14.531963], [2.153635, 7.13804, 15.872509], [2.104736, -0.013909, 16.662394], [0.524762, 8.036221, 17.675202], [8.44047, 6.025633, 0.021844], [2.090114, 9.043301, 1.013866], [0.508489, 7.02363, 2.016308], [0.507654, 0.025772, 3.047583], [2.020868, 8.035584, 3.962264], [9.022374, 7.001484, 13.285398], [1.059721, 4.997136, 12.409704], [1.07263, 8.010497, 11.38426], [8.9892, 6.003069, 10.358771], [7.405318, 4.015263, 9.381549], [1.070493, 7.00431, 8.377598], [8.994115, 5.0213, 7.346182], [9.06333, 8.02558, 6.433596], [0.792479, 5.994575, 5.197028]]}, "relaxed_by_dft_angstrom": {"symbols": ["W", "W", "W", "W", "W", "W", "W", "W", "W", "W", "W", "W", "W", "W", "W", "W", "W", "W", "W", "W", "W", "W", "W", "W", "W", "W", "W", "W", "W", "W", "W", "W", "W", "W", "W", "W", "W", "W", "W", "W", "W", "W", "W", "W", "W", "W", "W", "W", "W", "W", "W", "W", "W", "W", "W", "W", "W", "W", "W", "W", "W", "W", "W", "W", "W", "W", "W", "W", "W", "W", "W", "W", "W", "W", "W", "W", "W", "W", "W", "W", "W", "W", "W", "W", "W", "W", "W", "W", "W", "W", "W", "Si", "W", "W", "W", "W", "W", "W", "W", "W", "W", "W", "W", "W", "W", "W", "W", "W"], "cell": [[9.5064, 0.0, 0.0], [0.0, 10.020625, 0.0], [0.0, 0.0, 18.675206]], "positions": [[2.362729, 3.995918, 14.546059], [3.610898, 2.001815, 15.772942], [3.674793, 5.031017, 16.662299], [2.086831, 3.031043, 17.687964], [0.507854, 1.014231, 0.029619], [3.670085, 4.034509, 1.008791], [2.08425, 2.014091, 2.018494], [2.084421, 5.042322, 3.021603], [3.591812, 3.032251, 3.961908], [1.145221, 1.990329, 13.305188], [2.651287, -0.015214, 12.395861], [2.65721, 3.014352, 11.371858], [1.073519, 0.989457, 10.363207], [8.998682, 9.023704, 9.387243], [2.660159, 1.993663, 8.377088], [1.077996, 0.011188, 7.349022], [1.143032, 3.017775, 6.436227], [2.372366, 0.99064, 5.199779], [3.979989, 9.08358, 14.523132], [5.184259, 7.048529, 15.791477], [5.271453, 0.015461, 16.694109], [3.699349, 8.065545, 17.749225], [2.089377, 6.036729, -0.010669], [5.266025, 9.04835, 1.032434], [3.671261, 7.019716, 2.028065], [3.671359, 0.028333, 3.051598], [5.181396, 8.036753, 3.965327], [2.669693, 6.979076, 13.399393], [4.216428, 5.009249, 12.416226], [4.220649, 8.014953, 11.399179], [2.655185, 6.006231, 10.382228], [1.075615, 4.013692, 9.384055], [4.243322, 7.008915, 8.383537], [2.660322, 5.023167, 7.353858], [2.728692, 8.02662, 6.436807], [3.956977, 5.996243, 5.19769], [5.537435, 4.027974, 14.534199], [6.773119, 2.009195, 15.772145], [6.836079, 5.02226, 16.671376], [5.257368, 3.040962, 17.700469], [3.672917, 1.022495, 0.038104], [6.842172, 4.031842, 1.006789], [5.254918, 2.014814, 2.022513], [5.254239, 5.033986, 3.048736], [6.770673, 3.032287, 3.960569], [4.314485, 1.996125, 13.306013], [5.822114, -0.011386, 12.39393], [5.823815, 3.015411, 11.368514], [4.240998, 0.990876, 10.363465], [2.657466, 9.020081, 9.391377], [5.828043, 1.996123, 8.37391], [4.246759, 0.012262, 7.348077], [4.309336, 3.02124, 6.434013], [5.54039, 0.997224, 5.201122], [7.126274, 9.063953, 14.528179], [8.333947, 7.020567, 15.760845], [8.434547, 0.00248, 16.6762], [6.852561, 8.043697, 17.709802], [5.261544, 6.021899, 0.042016], [8.427374, 9.042834, 1.014038], [6.843201, 7.020457, 2.020829], [6.84535, 0.02544, 3.059987], [8.360737, 8.031937, 3.958106], [5.886296, 7.005745, 13.314179], [7.391968, 4.99621, 12.390138], [7.401095, 8.027889, 11.368305], [5.81893, 6.008227, 10.366002], [4.241541, 4.01737, 9.387556], [7.412249, 7.008394, 8.373044], [5.827083, 5.023483, 7.348223], [5.899286, 8.026287, 6.435808], [7.128197, 5.99686, 5.197847], [8.714889, 4.043982, 14.532532], [0.432891, 2.002138, 15.766177], [0.527627, 5.044253, 16.645317], [8.433036, 3.046303, 17.691072], [6.847268, 1.010312, 0.040404], [0.504944, 4.034573, 1.004591], [8.427452, 2.012523, 2.01791], [8.424433, 5.033617, 3.040122], [0.433101, 3.031951, 3.962367], [7.489129, 1.996119, 13.303128], [9.002551, -0.018607, 12.414465], [8.995635, 3.01051, 11.366232], [7.411233, 0.993994, 10.357914], [5.826663, 9.025921, 9.384906], [8.998018, 1.994959, 8.374928], [7.417015, 0.011992, 7.346348], [7.477044, 3.017327, 6.436072], [8.710482, 0.994378, 5.194262], [0.813222, 8.944979, 14.533953], [2.186049, 7.126239, 15.883908], [2.103278, -0.020127, 16.660981], [0.51838, 8.034171, 17.67535], [8.431877, 6.022549, 0.020662], [2.084056, 9.048007, 1.01691], [0.503354, 7.022151, 2.016332], [0.503853, 0.025613, 3.04702], [2.019197, 8.03601, 3.964419], [9.014872, 6.996878, 13.285183], [1.04948, 4.994102, 12.403324], [1.074306, 8.014814, 11.38064], [8.992026, 6.002811, 10.35547], [7.409908, 4.017821, 9.381059], [1.075944, 7.004451, 8.376752], [8.997768, 5.022349, 7.343002], [9.072407, 8.028253, 6.431659], [0.791506, 5.993418, 5.193393]]}}, {"cell": "clean Σ5(210) tilt boundary", "k_mesh": [4, 5, 2], "energy_eV": -873348.3189772194, "stress_GPa": [[3.3706, -0.0, -0.0], [-0.0, 5.5311, -0.2072], [-0.0, -0.2072, -0.4242]], "total_site_moment_bohr_magnetons": 0.0, "start_made_by": "relaxation in the learned potential PET-OMat", "start_angstrom": {"symbols": ["W", "W", "W", "W", "W", "W", "W", "W", "W", "W", "W", "W", "W", "W", "W", "W", "W", "W", "W", "W", "W", "W", "W", "W", "W", "W", "W", "W", "W", "W", "W", "W", "W", "W", "W", "W", "W", "W", "W", "W", "W", "W", "W", "W", "W", "W", "W", "W", "W", "W", "W", "W", "W", "W", "W", "W", "W", "W", "W", "W", "W", "W", "W", "W", "W", "W", "W", "W", "W", "W", "W", "W", "W", "W", "W", "W", "W", "W", "W", "W", "W", "W", "W", "W"], "cell": [[9.5064, 0.0, 0.0], [0.0, 7.085652, -0.0], [0.0, 3.306638, 20.520443]], "positions": [[3.970209, 3.600212, 15.519647], [0.779628, 8.123897, 16.835357], [2.358479, 5.814654, 17.08991], [0.761426, 3.705088, 18.057112], [2.355851, 8.637612, 18.879548], [0.770476, 6.485884, 19.421484], [2.352271, 4.395196, 20.117152], [0.767871, 5.997324, 0.43363], [2.354876, 3.906635, 1.129298], [0.771451, 1.754907, 1.671234], [2.345826, 6.687431, 2.49367], [0.774079, 4.577866, 3.460872], [2.364028, 2.268622, 3.715425], [8.723409, 6.792307, 5.031135], [2.373225, 8.440734, 14.781387], [0.788469, 6.260238, 14.281491], [2.377151, 4.167662, 13.43645], [0.790632, 9.103131, 12.713477], [2.374877, 6.957608, 12.073892], [0.790309, 4.85036, 11.343354], [2.374733, 2.725587, 10.60598], [0.790333, 7.666932, 9.944802], [2.374709, 5.542159, 9.207428], [0.790477, 3.434911, 8.47689], [2.375032, 1.289388, 7.837305], [0.792751, 6.224857, 7.114332], [2.372869, 4.132281, 6.269291], [0.788825, 1.951785, 5.769395], [7.139009, 3.600212, 15.519647], [3.948428, 8.123897, 16.835357], [5.527279, 5.814654, 17.08991], [3.930226, 3.705088, 18.057112], [5.524651, 8.637612, 18.879548], [3.939276, 6.485884, 19.421484], [5.521071, 4.395196, 20.117152], [3.936671, 5.997324, 0.43363], [5.523676, 3.906635, 1.129298], [3.940251, 1.754907, 1.671234], [5.514626, 6.687431, 2.49367], [3.942879, 4.577866, 3.460872], [5.532828, 2.268622, 3.715425], [2.385809, 6.792307, 5.031135], [5.542025, 8.440734, 14.781387], [3.957269, 6.260238, 14.281491], [5.545951, 4.167662, 13.43645], [3.959432, 9.103131, 12.713477], [5.543677, 6.957608, 12.073892], [3.959109, 4.85036, 11.343354], [5.543533, 2.725587, 10.60598], [3.959133, 7.666932, 9.944802], [5.543509, 5.542159, 9.207428], [3.959277, 3.434911, 8.47689], [5.543832, 1.289388, 7.837305], [3.961551, 6.224857, 7.114332], [5.541669, 4.132281, 6.269291], [3.957625, 1.951785, 5.769395], [0.801409, 3.600212, 15.519647], [7.117228, 8.123897, 16.835357], [8.696079, 5.814654, 17.08991], [7.099026, 3.705088, 18.057112], [8.693451, 8.637612, 18.879548], [7.108076, 6.485884, 19.421484], [8.689871, 4.395196, 20.117152], [7.105471, 5.997324, 0.43363], [8.692476, 3.906635, 1.129298], [7.109051, 1.754907, 1.671234], [8.683426, 6.687431, 2.49367], [7.111679, 4.577866, 3.460872], [8.701628, 2.268622, 3.715425], [5.554609, 6.792307, 5.031135], [8.710825, 8.440734, 14.781387], [7.126069, 6.260238, 14.281491], [8.714751, 4.167662, 13.43645], [7.128232, 9.103131, 12.713477], [8.712477, 6.957608, 12.073892], [7.127909, 4.85036, 11.343354], [8.712333, 2.725587, 10.60598], [7.127933, 7.666932, 9.944802], [8.712309, 5.542159, 9.207428], [7.128077, 3.434911, 8.47689], [8.712632, 1.289388, 7.837305], [7.130351, 6.224857, 7.114332], [8.710469, 4.132281, 6.269291], [7.126425, 1.951785, 5.769395]]}, "relaxed_by_dft_angstrom": {"symbols": ["W", "W", "W", "W", "W", "W", "W", "W", "W", "W", "W", "W", "W", "W", "W", "W", "W", "W", "W", "W", "W", "W", "W", "W", "W", "W", "W", "W", "W", "W", "W", "W", "W", "W", "W", "W", "W", "W", "W", "W", "W", "W", "W", "W", "W", "W", "W", "W", "W", "W", "W", "W", "W", "W", "W", "W", "W", "W", "W", "W", "W", "W", "W", "W", "W", "W", "W", "W", "W", "W", "W", "W", "W", "W", "W", "W", "W", "W", "W", "W", "W", "W", "W", "W"], "cell": [[9.5064, 0.0, 0.0], [0.0, 7.085652, 0.0], [0.0, 3.306638, 20.520443]], "positions": [[3.996915, 3.588903, 15.539296], [0.775267, 8.171619, 16.817255], [2.34788, 5.810677, 17.122332], [0.736823, 3.701571, 18.064305], [2.341086, 8.6205, 18.886133], [0.757346, 6.487982, 19.422564], [2.335511, 4.38627, 20.125752], [0.751111, 6.006249, 0.42503], [2.341746, 3.904537, 1.128218], [0.756686, 1.772019, 1.664649], [2.321223, 6.690948, 2.486477], [0.76348, 4.581842, 3.42845], [2.359667, 2.2209, 3.733527], [8.750115, 6.803617, 5.011486], [2.380183, 8.383916, 14.762069], [0.794782, 6.221426, 14.262288], [2.389247, 4.145923, 13.441897], [0.799712, 9.100869, 12.711982], [2.382005, 6.95183, 12.055969], [0.797826, 4.84338, 11.342468], [2.383155, 2.723658, 10.603787], [0.798755, 7.668861, 9.946995], [2.382226, 5.549139, 9.208314], [0.797605, 3.440689, 8.494813], [2.384112, 1.29165, 7.8388], [0.804847, 6.246596, 7.108885], [2.379182, 4.171093, 6.288494], [0.795783, 2.008603, 5.788713], [7.165715, 3.588903, 15.539296], [3.944067, 8.171619, 16.817255], [5.51668, 5.810677, 17.122332], [3.905623, 3.701571, 18.064305], [5.509886, 8.6205, 18.886133], [3.926146, 6.487982, 19.422564], [5.504311, 4.38627, 20.125752], [3.919911, 6.006249, 0.42503], [5.510546, 3.904537, 1.128218], [3.925486, 1.772019, 1.664649], [5.490023, 6.690948, 2.486477], [3.93228, 4.581842, 3.42845], [5.528467, 2.2209, 3.733527], [2.412515, 6.803617, 5.011486], [5.548983, 8.383916, 14.762069], [3.963582, 6.221426, 14.262288], [5.558047, 4.145923, 13.441897], [3.968512, 9.100869, 12.711982], [5.550805, 6.95183, 12.055969], [3.966626, 4.84338, 11.342468], [5.551955, 2.723658, 10.603787], [3.967555, 7.668861, 9.946995], [5.551026, 5.549139, 9.208314], [3.966405, 3.440689, 8.494813], [5.552912, 1.29165, 7.8388], [3.973647, 6.246596, 7.108885], [5.547982, 4.171093, 6.288494], [3.964583, 2.008603, 5.788713], [0.828115, 3.588903, 15.539296], [7.112867, 8.171619, 16.817255], [8.68548, 5.810677, 17.122332], [7.074423, 3.701571, 18.064305], [8.678686, 8.6205, 18.886133], [7.094946, 6.487982, 19.422564], [8.673111, 4.38627, 20.125752], [7.088711, 6.006249, 0.42503], [8.679346, 3.904537, 1.128218], [7.094286, 1.772019, 1.664649], [8.658823, 6.690948, 2.486477], [7.10108, 4.581842, 3.42845], [8.697267, 2.2209, 3.733527], [5.581315, 6.803617, 5.011486], [8.717783, 8.383916, 14.762069], [7.132382, 6.221426, 14.262288], [8.726847, 4.145923, 13.441897], [7.137312, 9.100869, 12.711982], [8.719605, 6.95183, 12.055969], [7.135426, 4.84338, 11.342468], [8.720755, 2.723658, 10.603787], [7.136355, 7.668861, 9.946995], [8.719826, 5.549139, 9.208314], [7.135205, 3.440689, 8.494813], [8.721712, 1.29165, 7.8388], [7.142447, 6.246596, 7.108885], [8.716782, 4.171093, 6.288494], [7.133383, 2.008603, 5.788713]]}}, {"cell": "Σ5(210) tilt boundary with one Si", "site": "interstitial, 10 neighbours at 2.45–3.14 Å and the next at 3.95", "energy_from_the_grain_eV": -2.235, "k_mesh": [4, 5, 2], "energy_eV": -873989.1729588276, "stress_GPa": [[0.7366, 0.0048, 0.2498], [0.0048, 3.8897, -0.8593], [0.2498, -0.8593, -2.7768]], "total_site_moment_bohr_magnetons": 0.0, "start_made_by": "relaxation in the learned potential PET-OMat", "start_angstrom": {"symbols": ["W", "W", "W", "W", "W", "W", "W", "W", "W", "W", "W", "W", "W", "W", "W", "W", "W", "W", "W", "W", "W", "W", "W", "W", "W", "W", "W", "W", "W", "W", "W", "W", "W", "W", "W", "W", "W", "W", "W", "W", "W", "W", "W", "W", "W", "W", "W", "W", "W", "W", "W", "W", "W", "W", "W", "W", "W", "W", "W", "W", "W", "W", "W", "W", "W", "W", "W", "W", "W", "W", "W", "W", "W", "W", "W", "W", "W", "W", "W", "W", "W", "W", "W", "W", "Si"], "cell": [[9.5064, 0.0, 0.0], [0.0, 7.085652, 0.0], [0.0, 3.306638, 20.520443]], "positions": [[3.987053, 3.574208, 15.542232], [0.778979, 8.123765, 16.802642], [2.357414, 5.757913, 17.086503], [0.762649, 3.651273, 18.057915], [2.35324, 8.564294, 18.853236], [0.770859, 6.432044, 19.39654], [2.351229, 4.335266, 20.112472], [0.780455, 5.946854, 0.376273], [2.354873, 3.845588, 1.099258], [0.772121, 1.726355, 1.655424], [2.343355, 6.666575, 2.471212], [0.796849, 4.544859, 3.364883], [2.363669, 2.145282, 3.74469], [9.295908, 6.740529, 4.955102], [2.375026, 8.409859, 14.77051], [0.787346, 6.248088, 14.268799], [2.38017, 4.187766, 13.481455], [0.790765, 9.140748, 12.734823], [2.375192, 6.991855, 12.084332], [0.78269, 4.882313, 11.380359], [2.376487, 2.769118, 10.644004], [0.78586, 7.721988, 9.997907], [2.375578, 5.589023, 9.29229], [0.785079, 3.496062, 8.539962], [2.377148, 1.35547, 7.894073], [0.824387, 6.31369, 7.266081], [2.374373, 4.252427, 6.329928], [0.81697, 2.101808, 5.839726], [7.148007, 3.576008, 15.538267], [3.94836, 8.123765, 16.802642], [5.526748, 5.761436, 17.086821], [3.924061, 3.651273, 18.057915], [5.518405, 8.568461, 18.851562], [3.938888, 6.432044, 19.39654], [5.517536, 4.340391, 20.100964], [3.922004, 5.946854, 0.376273], [5.52519, 3.858464, 1.093321], [3.93436, 1.726355, 1.655424], [5.491205, 6.65789, 2.352382], [3.917979, 4.544859, 3.364883], [5.517615, 2.299708, 3.741389], [2.394807, 6.770292, 5.032201], [5.54578, 8.406684, 14.767356], [3.961401, 6.248088, 14.268799], [5.551986, 4.18512, 13.470046], [3.963531, 9.140748, 12.734823], [5.548628, 6.99055, 12.070798], [3.968466, 4.882313, 11.380359], [5.549407, 2.76779, 10.624812], [3.967114, 7.721988, 9.997907], [5.567645, 5.594841, 9.233453], [3.965306, 3.496062, 8.539962], [5.540631, 1.331883, 7.85194], [3.935954, 6.31369, 7.266081], [5.545517, 4.260654, 6.312366], [3.933083, 2.101808, 5.839726], [0.802562, 3.574208, 15.542232], [7.116869, 8.126849, 16.802631], [8.69448, 5.761436, 17.086821], [7.096555, 3.651824, 18.054974], [8.694476, 8.568461, 18.851562], [7.108073, 6.43402, 19.396999], [8.691323, 4.340391, 20.100964], [7.104429, 5.954553, 0.364634], [8.690956, 3.858464, 1.093321], [7.10644, 1.750138, 1.647009], [8.701906, 6.65789, 2.352382], [7.110614, 4.593685, 3.480725], [8.716124, 2.299708, 3.741389], [5.000107, 6.740529, 4.955102], [8.710673, 8.406684, 14.767356], [7.127573, 6.247819, 14.264488], [8.714755, 4.18512, 13.470046], [7.130348, 9.135648, 12.721477], [8.708157, 6.99055, 12.070798], [7.128778, 4.884729, 11.36472], [8.709968, 2.76779, 10.624812], [7.129687, 7.713456, 9.944462], [8.689912, 5.594841, 9.233453], [7.128392, 3.498881, 8.514968], [8.720066, 1.331883, 7.85194], [7.13337, 6.319485, 6.98348], [8.709629, 4.260654, 6.312366], [7.128226, 2.09021, 5.865185], [7.12124, 7.424398, 4.035843]]}, "relaxed_by_dft_angstrom": {"symbols": ["W", "W", "W", "W", "W", "W", "W", "W", "W", "W", "W", "W", "W", "W", "W", "W", "W", "W", "W", "W", "W", "W", "W", "W", "W", "W", "W", "W", "W", "W", "W", "W", "W", "W", "W", "W", "W", "W", "W", "W", "W", "W", "W", "W", "W", "W", "W", "W", "W", "W", "W", "W", "W", "W", "W", "W", "W", "W", "W", "W", "W", "W", "W", "W", "W", "W", "W", "W", "W", "W", "W", "W", "W", "W", "W", "W", "W", "W", "W", "W", "W", "W", "W", "W", "Si"], "cell": [[9.5064, 0.0, 0.0], [0.0, 7.085652, 0.0], [0.0, 3.306638, 20.520443]], "positions": [[4.000643, 3.570949, 15.540057], [0.780359, 8.138525, 16.806623], [2.358531, 5.786537, 17.101113], [0.75835, 3.67551, 18.049715], [2.35362, 8.585697, 18.855488], [0.770593, 6.447539, 19.401385], [2.351703, 4.353428, 20.11482], [0.784078, 5.957356, 0.376267], [2.357091, 3.861488, 1.101372], [0.772516, 1.730194, 1.660123], [2.355069, 6.686959, 2.492497], [0.798707, 4.553112, 3.357585], [2.363394, 2.188294, 3.74041], [9.285425, 6.73076, 4.967509], [2.37995, 8.401281, 14.766691], [0.78851, 6.239583, 14.268924], [2.386301, 4.175504, 13.477282], [0.793009, 9.129835, 12.732086], [2.377772, 6.97952, 12.087897], [0.782799, 4.872068, 11.376093], [2.376883, 2.762727, 10.644649], [0.786137, 7.715702, 9.997655], [2.374389, 5.582715, 9.290641], [0.784509, 3.487126, 8.533309], [2.371554, 1.353817, 7.894775], [0.811001, 6.296809, 7.280387], [2.37094, 4.234547, 6.319475], [0.810025, 2.057983, 5.83501], [7.163924, 3.577588, 15.542466], [3.951111, 8.137889, 16.806996], [5.527254, 5.785947, 17.095594], [3.912717, 3.674268, 18.052832], [5.51846, 8.589935, 18.85311], [3.939038, 6.447087, 19.402201], [5.515727, 4.354701, 20.100635], [3.926206, 5.957281, 0.378909], [5.526404, 3.874682, 1.085488], [3.943166, 1.729101, 1.660066], [5.505505, 6.658841, 2.359035], [3.921552, 4.552783, 3.357554], [5.523129, 2.346923, 3.734549], [2.368571, 6.788072, 5.070086], [5.552108, 8.401208, 14.764475], [3.968134, 6.24002, 14.268983], [5.558094, 4.169026, 13.460195], [3.968316, 9.130127, 12.732438], [5.550519, 6.978001, 12.074049], [3.970606, 4.872107, 11.376094], [5.548682, 2.755253, 10.61986], [3.965294, 7.715718, 9.998021], [5.566502, 5.583266, 9.22995], [3.962734, 3.486872, 8.53324], [5.534043, 1.323441, 7.84406], [3.931381, 6.296968, 7.282929], [5.535475, 4.240204, 6.293944], [3.9268, 2.055653, 5.834622], [0.808359, 3.570324, 15.537864], [7.118128, 8.14076, 16.805276], [8.696593, 5.78606, 17.096536], [7.087331, 3.670192, 18.060092], [8.693999, 8.590572, 18.85235], [7.107819, 6.45247, 19.408799], [8.693699, 4.354564, 20.099398], [7.10826, 5.959918, 0.383215], [8.693535, 3.874305, 1.084372], [7.111401, 1.746728, 1.6659], [8.719608, 6.657873, 2.356332], [7.114226, 4.558498, 3.49229], [8.709353, 2.347829, 3.733777], [4.955771, 6.723915, 4.97102], [8.714325, 8.39972, 14.764073], [7.131245, 6.237147, 14.2677], [8.71986, 4.16864, 13.457846], [7.133778, 9.121283, 12.716828], [8.711124, 6.977855, 12.073774], [7.129735, 4.871723, 11.358336], [8.71101, 2.75501, 10.619565], [7.128825, 7.700695, 9.940231], [8.689813, 5.583093, 9.229962], [7.126999, 3.489524, 8.503007], [8.715924, 1.323439, 7.843833], [7.124079, 6.29473, 6.966092], [8.711578, 4.241615, 6.293314], [7.12192, 2.066147, 5.842187], [7.117424, 7.436186, 4.041599]]}}, {"cell": "Σ5(210) tilt boundary with one Si", "site": "in place of one W, 0.2 Å from site 1, 12 neighbours at 2.60–3.51 Å and the next at 4.02", "energy_from_the_grain_eV": -1.355, "k_mesh": [4, 5, 2], "energy_eV": -863591.048632849, "stress_GPa": [[3.8576, 0.0276, -0.3239], [0.0276, 5.7708, -0.7287], [-0.3239, -0.7287, 0.4108]], "total_site_moment_bohr_magnetons": 0.0, "start_made_by": "relaxation in the learned potential PET-OMat", "start_angstrom": {"symbols": ["W", "W", "W", "W", "W", "W", "W", "W", "W", "W", "W", "W", "W", "W", "W", "W", "W", "W", "W", "W", "W", "W", "W", "W", "W", "W", "W", "W", "Si", "W", "W", "W", "W", "W", "W", "W", "W", "W", "W", "W", "W", "W", "W", "W", "W", "W", "W", "W", "W", "W", "W", "W", "W", "W", "W", "W", "W", "W", "W", "W", "W", "W", "W", "W", "W", "W", "W", "W", "W", "W", "W", "W", "W", "W", "W", "W", "W", "W", "W", "W", "W", "W", "W", "W"], "cell": [[9.5064, 0.0, 0.0], [0.0, 7.085652, 0.0], [0.0, 3.306638, 20.520443]], "positions": [[3.908347, 3.568194, 15.540911], [0.770167, 8.175257, 16.817555], [2.358791, 5.8136, 17.126611], [0.757407, 3.715834, 18.068075], [2.354617, 8.633938, 18.880355], [0.766774, 6.49958, 19.413075], [2.352606, 4.400922, 20.126941], [0.766842, 6.018586, 0.419002], [2.35625, 3.916119, 1.124636], [0.770124, 1.784862, 1.664419], [2.344732, 6.702612, 2.486412], [0.774128, 4.594698, 3.42336], [2.365046, 2.231463, 3.735984], [8.730882, 6.8049, 5.016147], [2.376403, 8.357198, 14.764911], [0.778927, 6.213719, 14.285444], [2.381547, 4.135812, 13.441098], [0.793346, 9.092118, 12.716314], [2.376569, 6.938205, 12.068898], [0.789003, 4.834716, 11.361709], [2.377864, 2.713847, 10.617655], [0.793176, 7.659086, 9.957543], [2.376955, 5.541646, 9.220056], [0.791619, 3.435506, 8.508672], [2.378525, 1.287144, 7.848674], [0.796134, 6.243617, 7.119687], [2.37575, 4.170631, 6.30059], [0.791157, 2.007491, 5.795338], [7.149384, 3.509484, 15.535125], [3.959926, 8.175257, 16.817555], [5.530764, 5.834284, 17.097715], [3.932058, 3.715834, 18.068075], [5.524732, 8.638198, 18.877183], [3.945727, 6.49958, 19.413075], [5.529485, 4.398359, 20.115495], [3.938371, 6.018586, 0.419002], [5.52614, 3.915257, 1.121415], [3.939111, 1.784862, 1.664419], [5.513846, 6.703553, 2.483398], [3.943455, 4.594698, 3.42336], [5.533811, 2.231271, 3.736525], [2.396184, 6.80667, 5.017089], [5.547501, 8.392298, 14.756256], [3.972574, 6.213719, 14.285444], [5.564203, 4.1332, 13.513437], [3.963705, 9.092118, 12.716314], [5.545442, 6.932831, 12.073943], [3.964908, 4.834716, 11.361709], [5.54539, 2.7179, 10.621984], [3.962553, 7.659086, 9.957543], [5.548146, 5.541444, 9.22729], [3.96152, 3.435506, 8.508672], [5.54789, 1.287119, 7.851121], [3.966961, 6.243617, 7.119687], [5.545265, 4.170982, 6.302903], [3.96165, 2.007491, 5.795338], [0.884022, 3.568194, 15.540911], [7.118246, 8.215922, 16.794703], [8.693219, 5.834284, 17.097715], [7.097932, 3.714684, 18.057575], [8.690903, 8.638198, 18.877183], [7.10945, 6.507401, 19.407874], [8.682128, 4.398359, 20.115495], [7.105806, 6.023214, 0.417804], [8.692761, 3.915257, 1.121415], [7.107817, 1.786548, 1.662379], [8.682019, 6.703553, 2.483398], [7.111991, 4.593075, 3.42266], [8.702682, 2.231271, 3.736525], [5.567887, 6.8049, 5.016147], [8.711706, 8.392298, 14.756256], [7.12895, 6.202149, 14.285157], [8.705292, 4.1332, 13.513437], [7.131725, 9.086394, 12.725252], [8.714097, 6.932831, 12.073943], [7.130155, 4.823679, 11.374635], [8.716739, 2.7179, 10.621984], [7.131064, 7.661892, 9.96995], [8.712165, 5.541444, 9.22729], [7.129769, 3.434498, 8.510442], [8.715561, 1.287119, 7.851121], [7.134747, 6.244938, 7.123973], [8.712636, 4.170982, 6.302903], [7.129603, 2.008003, 5.795393]]}, "relaxed_by_dft_angstrom": {"symbols": ["W", "W", "W", "W", "W", "W", "W", "W", "W", "W", "W", "W", "W", "W", "W", "W", "W", "W", "W", "W", "W", "W", "W", "W", "W", "W", "W", "W", "Si", "W", "W", "W", "W", "W", "W", "W", "W", "W", "W", "W", "W", "W", "W", "W", "W", "W", "W", "W", "W", "W", "W", "W", "W", "W", "W", "W", "W", "W", "W", "W", "W", "W", "W", "W", "W", "W", "W", "W", "W", "W", "W", "W", "W", "W", "W", "W", "W", "W", "W", "W", "W", "W", "W", "W"], "cell": [[9.5064, 0.0, 0.0], [0.0, 7.085652, 0.0], [0.0, 3.306638, 20.520443]], "positions": [[4.13603, 3.595091, 15.54275], [0.727882, 8.158319, 16.821109], [2.28597, 5.858143, 17.141615], [0.633656, 3.743668, 18.104804], [2.248821, 8.664872, 18.883941], [0.662563, 6.532837, 19.439255], [2.232392, 4.430224, 20.137051], [0.640055, 6.039395, 0.431662], [2.251677, 3.941863, 1.130797], [0.66053, 1.802278, 1.674022], [2.159348, 6.723608, 2.495511], [0.700699, 4.597304, 3.441998], [2.338681, 2.250492, 3.737213], [8.928682, 6.798497, 4.99729], [2.429861, 8.343004, 14.75152], [0.819417, 6.174037, 14.316317], [2.463312, 4.111637, 13.434735], [0.860336, 9.075562, 12.728686], [2.432531, 6.916525, 12.063181], [0.848708, 4.818665, 11.361294], [2.439941, 2.696254, 10.611921], [0.858989, 7.644711, 9.961041], [2.436521, 5.526438, 9.215501], [0.854232, 3.423222, 8.507392], [2.450429, 1.272973, 7.846909], [0.889081, 6.232568, 7.118763], [2.429086, 4.162232, 6.300825], [0.847075, 1.991988, 5.80006], [7.145328, 3.401678, 15.450486], [3.911148, 8.201128, 16.827604], [5.436163, 5.897595, 17.137052], [3.738186, 3.744911, 18.054561], [5.432391, 8.693381, 18.873337], [3.841784, 6.534035, 19.422225], [5.411308, 4.437158, 20.099383], [3.811929, 6.04795, 0.420338], [5.421229, 3.945767, 1.120192], [3.835555, 1.804932, 1.665088], [5.32946, 6.726856, 2.486669], [3.871181, 4.599305, 3.431211], [5.510157, 2.249814, 3.736643], [2.575451, 6.803064, 5.00181], [5.568198, 8.349702, 14.740911], [3.998726, 6.183358, 14.289884], [5.629549, 4.103613, 13.419311], [4.020549, 9.061365, 12.701907], [5.608743, 6.903988, 12.067074], [4.019074, 4.816693, 11.346671], [5.614339, 2.691152, 10.606728], [4.028759, 7.639843, 9.949637], [5.613281, 5.525503, 9.216728], [4.024796, 3.423005, 8.502525], [5.621793, 1.271055, 7.845038], [4.058179, 6.230488, 7.109865], [5.599833, 4.165237, 6.299501], [4.017451, 1.991992, 5.796517], [1.14606, 3.546411, 15.614895], [7.087369, 8.167339, 16.807712], [8.62348, 5.861064, 17.092937], [6.981573, 3.740285, 18.019272], [8.594195, 8.677978, 18.871692], [7.006805, 6.538846, 19.417981], [8.555221, 4.431101, 20.108645], [6.978151, 6.053934, 0.419215], [8.585666, 3.941318, 1.121714], [7.002967, 1.808665, 1.662059], [8.49201, 6.726036, 2.488757], [7.037582, 4.600894, 3.427915], [8.671738, 2.257777, 3.74048], [5.74982, 6.798881, 4.997113], [8.747975, 8.410809, 14.765968], [7.169192, 6.174229, 14.301134], [8.783203, 4.108068, 13.549411], [7.188917, 9.067811, 12.729101], [8.771767, 6.905188, 12.097926], [7.198246, 4.810236, 11.363282], [8.78399, 2.697492, 10.630644], [7.200276, 7.641125, 9.966907], [8.780236, 5.528481, 9.227788], [7.196514, 3.421836, 8.507602], [8.789827, 1.274901, 7.852007], [7.228826, 6.232368, 7.11558], [8.767238, 4.167235, 6.301177], [7.185574, 1.99013, 5.799689]]}}, {"cell": "Σ5(210) tilt boundary with one Si", "site": "in place of one W, 0.2 Å from site 4, 12 neighbours at 2.55–3.24 Å and the next at 4.09", "energy_from_the_grain_eV": -1.189, "k_mesh": [4, 5, 2], "energy_eV": -863590.8897232394, "stress_GPa": [[3.811, -0.0327, -0.1427], [-0.0327, 5.3399, 1.0301], [-0.1427, 1.0301, -0.1961]], "total_site_moment_bohr_magnetons": 0.0, "start_made_by": "relaxation in the learned potential PET-OMat", "start_angstrom": {"symbols": ["W", "W", "W", "Si", "W", "W", "W", "W", "W", "W", "W", "W", "W", "W", "W", "W", "W", "W", "W", "W", "W", "W", "W", "W", "W", "W", "W", "W", "W", "W", "W", "W", "W", "W", "W", "W", "W", "W", "W", "W", "W", "W", "W", "W", "W", "W", "W", "W", "W", "W", "W", "W", "W", "W", "W", "W", "W", "W", "W", "W", "W", "W", "W", "W", "W", "W", "W", "W", "W", "W", "W", "W", "W", "W", "W", "W", "W", "W", "W", "W", "W", "W", "W", "W"], "cell": [[9.5064, 0.0, 0.0], [0.0, 7.085652, 0.0], [0.0, 3.306638, 20.520443]], "positions": [[4.000046, 3.595787, 15.569973], [0.780647, 8.117235, 16.863276], [2.372026, 5.708792, 16.583099], [0.760333, 3.602023, 18.111232], [2.352881, 8.547705, 18.914695], [0.771851, 6.39683, 19.411028], [2.331391, 4.302741, 20.10624], [0.768207, 5.922792, 0.443713], [2.353929, 3.825558, 1.130074], [0.770218, 1.698765, 1.666892], [2.347984, 6.633962, 2.497855], [0.774392, 4.542683, 3.425232], [2.361662, 2.18199, 3.740318], [8.732431, 6.800371, 5.021905], [2.375219, 8.469809, 14.799892], [0.791351, 6.322639, 14.252215], [2.375846, 4.232455, 13.509575], [0.794126, 9.184911, 12.746627], [2.377385, 7.03338, 12.070344], [0.792556, 4.914715, 11.378645], [2.376595, 2.795747, 10.632498], [0.793465, 7.736715, 9.963513], [2.375575, 5.606191, 9.231499], [0.79217, 3.495205, 8.513108], [2.378134, 1.340776, 7.85895], [0.797148, 6.290043, 7.128195], [2.375853, 4.202922, 6.296313], [0.792004, 2.036651, 5.808109], [7.129925, 3.595787, 15.569973], [3.93848, 8.099243, 16.839041], [5.527592, 5.72726, 17.205938], [3.941428, 3.612051, 18.111088], [5.523418, 8.543574, 18.898704], [3.924561, 6.400918, 19.412428], [5.521407, 4.306765, 20.146306], [3.93766, 5.927296, 0.442675], [5.525051, 3.832051, 1.130201], [3.937146, 1.70736, 1.668471], [5.513533, 6.63281, 2.495959], [3.942942, 4.534699, 3.441166], [5.533847, 2.182361, 3.745032], [2.397539, 6.800371, 5.021905], [5.545204, 8.450808, 14.795171], [3.957889, 6.303647, 14.261145], [5.550348, 4.229175, 13.472902], [3.960118, 9.178174, 12.73727], [5.54537, 7.03179, 12.06675], [3.958893, 4.912877, 11.366882], [5.546665, 2.794271, 10.627675], [3.962566, 7.735697, 9.96419], [5.545756, 5.604641, 9.231175], [3.960225, 3.4939, 8.511041], [5.547326, 1.340602, 7.857657], [3.965526, 6.29185, 7.131453], [5.544551, 4.203531, 6.294983], [3.960345, 2.037063, 5.806185], [0.811785, 3.584457, 15.599169], [7.129214, 8.099243, 16.839041], [8.683158, 5.708792, 16.583099], [7.085638, 3.612051, 18.111088], [8.693955, 8.547705, 18.914695], [7.125541, 6.400918, 19.412428], [8.711423, 4.302741, 20.10624], [7.105154, 5.927296, 0.442675], [8.696173, 3.825558, 1.130074], [7.109691, 1.70736, 1.668471], [8.679082, 6.633962, 2.497855], [7.112242, 4.534699, 3.441166], [8.706033, 2.18199, 3.740318], [5.564985, 6.800269, 5.022702], [8.715189, 8.469809, 14.799892], [7.131214, 6.303647, 14.261145], [8.72485, 4.232455, 13.509575], [7.134534, 9.178174, 12.73727], [8.713355, 7.03338, 12.070344], [7.132619, 4.912877, 11.366882], [8.716735, 2.795747, 10.632498], [7.130764, 7.735697, 9.96419], [8.715937, 5.606191, 9.231499], [7.130516, 3.4939, 8.511041], [8.716518, 1.340776, 7.85895], [7.13517, 6.29185, 7.131453], [8.713249, 4.202922, 6.296313], [7.130063, 2.037063, 5.806185]]}, "relaxed_by_dft_angstrom": {"symbols": ["W", "W", "W", "Si", "W", "W", "W", "W", "W", "W", "W", "W", "W", "W", "W", "W", "W", "W", "W", "W", "W", "W", "W", "W", "W", "W", "W", "W", "W", "W", "W", "W", "W", "W", "W", "W", "W", "W", "W", "W", "W", "W", "W", "W", "W", "W", "W", "W", "W", "W", "W", "W", "W", "W", "W", "W", "W", "W", "W", "W", "W", "W", "W", "W", "W", "W", "W", "W", "W", "W", "W", "W", "W", "W", "W", "W", "W", "W", "W", "W", "W", "W", "W", "W"], "cell": [[9.5064, 0.0, 0.0], [0.0, 7.085652, 0.0], [0.0, 3.306638, 20.520443]], "positions": [[4.036034, 3.604556, 15.55989], [0.778857, 8.028591, 16.877733], [2.411056, 5.691682, 16.474922], [0.77331, 3.53618, 18.141625], [2.346795, 8.510922, 18.923415], [0.75617, 6.379976, 19.465616], [2.319722, 4.291343, 20.126371], [0.74792, 5.925059, 0.432622], [2.334904, 3.802114, 1.142987], [0.751128, 1.675548, 1.689107], [2.305217, 6.614191, 2.496642], [0.760395, 4.523144, 3.41053], [2.356341, 2.17408, 3.751406], [8.758065, 6.80817, 5.016145], [2.374461, 8.522874, 14.801236], [0.797459, 6.352633, 14.248988], [2.375775, 4.248233, 13.495056], [0.801544, 9.19248, 12.74008], [2.384126, 7.047725, 12.071092], [0.802735, 4.931684, 11.370246], [2.385753, 2.808908, 10.628118], [0.803472, 7.749831, 9.958502], [2.385068, 5.620097, 9.22563], [0.80251, 3.507567, 8.509316], [2.38912, 1.353805, 7.859789], [0.81477, 6.302015, 7.127053], [2.383996, 4.214403, 6.293556], [0.800164, 2.048062, 5.808407], [7.126462, 3.606088, 15.540498], [3.938099, 8.105201, 16.854783], [5.517551, 5.709002, 17.227542], [3.905086, 3.585232, 18.122064], [5.505174, 8.52688, 18.919218], [3.918428, 6.381644, 19.426727], [5.499929, 4.288884, 20.156266], [3.92061, 5.910096, 0.461164], [5.50857, 3.815247, 1.14691], [3.922572, 1.689016, 1.687124], [5.481451, 6.616782, 2.512591], [3.930422, 4.511645, 3.45068], [5.52971, 2.179828, 3.754591], [2.444853, 6.804586, 5.018892], [5.551801, 8.490463, 14.799529], [3.959088, 6.343573, 14.261801], [5.556698, 4.24865, 13.458313], [3.968445, 9.188919, 12.734095], [5.554202, 7.043514, 12.068915], [3.969515, 4.930496, 11.364167], [5.555536, 2.807311, 10.626767], [3.972784, 7.748298, 9.963129], [5.555274, 5.616976, 9.224266], [3.970385, 3.508663, 8.507476], [5.558946, 1.354338, 7.86014], [3.982944, 6.305142, 7.136675], [5.552282, 4.212517, 6.290674], [3.970889, 2.04765, 5.808578], [0.805443, 3.56904, 15.592035], [7.122582, 8.09226, 16.856169], [8.667913, 5.690116, 16.489524], [7.040793, 3.57578, 18.103199], [8.677155, 8.51829, 18.913642], [7.102883, 6.376559, 19.416331], [8.686102, 4.290106, 20.096789], [7.081936, 5.911395, 0.452257], [8.678519, 3.802115, 1.134168], [7.093173, 1.687133, 1.679006], [8.656372, 6.613827, 2.492558], [7.100418, 4.513842, 3.441888], [8.696127, 2.177011, 3.749002], [5.602857, 6.805253, 5.030043], [8.726177, 8.518693, 14.803887], [7.142783, 6.342553, 14.259297], [8.737861, 4.24878, 13.488484], [7.140978, 9.186818, 12.730765], [8.725911, 7.048033, 12.070167], [7.140223, 4.930436, 11.363126], [8.726317, 2.808963, 10.627187], [7.140237, 7.747407, 9.962324], [8.726054, 5.62054, 9.225181], [7.14068, 3.508636, 8.507602], [8.728454, 1.354114, 7.860208], [7.153449, 6.305091, 7.136738], [8.720724, 4.216451, 6.294855], [7.13883, 2.049736, 5.808552]]}}], "run_times": ["r²SCAN equation of state in the DFT code (1 atoms): 12 s on 16 vCPUs (Intel Xeon).", "vibrations with the learned potential PET-OMat (128 atoms): 84 s on 16 vCPUs (AMD EPYC).", "search for sites, and vibrations, with the learned potential PET-OMat, 4 runs (84 to 128 atoms): 183 to 236 s each on 16 vCPUs (AMD EPYC, Intel Xeon).", "r²SCAN relaxation, 9 runs (84 to 128 atoms): 60 to 1,493 s each on 16 vCPUs (AMD EPYC, Intel Xeon).", "search for the boundary's structure with the learned potential PET-OMat, 3 runs (84 to 108 atoms): 39 to 58 s each on 16 vCPUs (AMD EPYC, Intel Xeon).", "r²SCAN relaxation, 4 runs (96 to 97 atoms): 114 to 271 s each on 60 vCPUs (AMD EPYC)."]}